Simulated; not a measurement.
{"material": "Zr in Ag at 700 K", "family": "solutes at the grain boundaries of a chip's metals", "design": {"metal": "Ag", "solute": "Zr", "kelvin": 700}, "subject": "A solute's segregation to high-angle grain boundaries of a metal", "method": "The DFT code: r²SCAN with PAW at 420 eV and Gaussian smearing of 0.2 eV, extrapolated to none, with spin where the host is Ni, and a starting spin on solutes that may keep one. One solute lies in a cube of 108 atoms, or at one of three high-angle boundaries in a periodic bicrystal of 88 to 100. The learned potential PET-OMat (or PET-MAD, for O and F in Ni) picks up to four sites at each, and DFT relaxes them. The boundaries' widths, the harmonic vibrations and the thermal expansion come from such a potential. White and Coghlan's isotherm combines the sites. Each energy is corrected, from DFT's stress, for the strain that the cell would release if the grain could swell or the boundary widen. The boundary's stiffness is the potential's.", "check_against_measurements": {"summary": "Fourteen pairs, eleven in Cu or Ni and one each in Al, Pt and Nb, were compared with tracer diffusion, Auger spectra, microanalysis and boundary energies (among them Divinski and co-workers' on Ag, Bi, Ge and Ni in Cu), whose methods can differ by 0.3 eV, and by 0.9 for Fe in Cu. The change between two solutes, which was tested only in Cu and Ni, was 0.28 eV off, against 0.46 for predicting no change (in Cu alone, 0.27 against 0.34), with 17 of 18 large changes in the right direction, and our values were on average 0.2 eV too strong, and up to 0.5, or 0.7 for Co in Nb, a metal that isn't offered because one of our boundaries in it is unsound. The measured values were about 0.6 of ours, so the error grows with the strength, and none stronger than −1.1 eV was checked outside Fe. In Fe, which isn't offered, ten pairs did worse than predicting no change (0.55 against 0.35). Six more pairs, whose measurements are probably only bounds, came out 0.2 to 0.7 eV stronger than those, and nothing checks a solute in Ag, the deepest site or the added volume. The clean boundaries' energies, which the reports print, failed a check against hot metals (0.92 J/m² in Cu, against 0.63).", "properties": {"free energy of segregation to the boundaries": {"bar": "missed, with an error in a change of 0.28 eV on the fourteen pairs that we picked after seeing the measurements and before calculating, which is just at the bar and beats the 0.46 of predicting no change, and of 0.47 eV, with 12 of 18 large changes in the right direction, under the rules as first written, where predicting no change gives 0.39", "least_change_taken_as_resolved": "0.55 eV"}}, "failed": {"a clean boundary's energy": "an error in a change of 0.60 in the logarithm, against a bar of 0.30 and 0.50 for predicting no change"}}, "limits": "Three ordered boundaries stand for a polycrystal's. The sites fill independently, so solutes neither attract nor repel one another, beyond their own images 7 to 10 Å away. Whether the solute would dissolve or precipitate isn't tested. A site is set aside if the boundary rebuilds around it and stays so without the solute. In the small cell one grain can slide about 1 Å towards a solute. Such sites are kept, and their number is rough. A solute with no preference comes out near −0.05 eV, since the sites that are counted can make several monolayers. A solute with spin starts from one state in each cell, and no lower one is sought. In test cells of non-magnetic metals, of which only Cu's had a grain boundary, other starts lowered none by more than 0.13 eV, except Co in Au (0.7 eV).", "values": [{"property": "volume that one dissolved atom adds", "value": 4.827, "unit": "Å³"}, {"property": "free energy of segregation to the boundaries", "value": -0.146, "unit": "eV"}, {"property": "segregation energy at the deepest site that was calculated", "value": -0.243, "unit": "eV"}], "free_energy_of_segregation_eV_by_kelvin": {"400": -0.163, "500": -0.156, "600": -0.15, "700": -0.146, "800": -0.142, "900": -0.14}, "report": "Ag is fcc here, with a = 4.105 Å and a bulk modulus of 102 GPa.\nIn the grain, Zr (in place of one Ag, 12 neighbours at 2.92 Å and the next at 4.10) changes the volume by +4.83 Å³, or +28% of one Ag atom's. The learned potential PET-OMat relaxed that cell, and r²SCAN's forces on it were too small to ask for a further step.\nThe energy to move one Zr from the grain to each site, without vibrations, so that a negative one attracts it. The learned potential PET-OMat picked and first relaxed these sites, and r²SCAN in the DFT code relaxed them further wherever its forces asked for that. A site's number names a place in that clean boundary, and is the same for every solute in this metal. Its count can take in other sites that are nearly alike.\n  Σ5(210) tilt, clean 0.58 J/m² at 0 K:\n    -0.24 eV, counted as 5.3 sites/nm² (in place of one Ag, 0.0 Å from site 3, 12 neighbours at 3.00–3.11 Å and the next at 4.02)\n    -0.20 eV, counted as 10.6 sites/nm² (in place of one Ag, 0.2 Å from site 2, 11 neighbours at 2.86–3.12 Å and the next at 3.59)\n    -0.11 eV, counted as 10.6 sites/nm² (in place of one Ag, 0.0 Å from site 6, 12 neighbours at 2.83–3.01 Å and the next at 4.05)\n  Σ9(221) tilt, clean 0.45 J/m² at 0 K:\n    +0.01 eV, counted as 4.0 sites/nm² (in place of one Ag, 0.1 Å from site 10, with like sites only 2.90 Å apart, 12 neighbours at 2.88–2.98 Å and the next at 4.02)\n    +0.04 eV, counted as 4.0 sites/nm² (in place of one Ag, 0.3 Å from site 3, with like sites only 2.90 Å apart, 11 neighbours at 2.77–3.14 Å and the next at 3.68)\n    +0.11 eV, counted as 11.9 sites/nm² (in place of one Ag, 0.0 Å from site 9, with like sites only 2.90 Å apart, 12 neighbours at 2.91–2.99 Å and the next at 3.99)\n  Σ5(100) twist, clean 0.47 J/m² at 0 K:\n    -0.24 eV, counted as 4.7 sites/nm² (in place of one Ag, 0.0 Å from site 2, 12 neighbours at 3.00–3.04 Å and the next at 4.01)\n    -0.16 eV, counted as 19.0 sites/nm² (in place of one Ag, 0.1 Å from site 3, with like sites only 2.85 Å apart, 12 neighbours at 2.89–3.03 Å and the next at 4.01)\n    -0.06 eV, counted as 4.7 sites/nm² (in place of one Ag, 0.0 Å from site 4, 12 neighbours at 2.90–2.96 Å and the next at 4.06)\nTo the three boundaries together, at 700 K and a quarter of a monolayer, the free energy of segregation is -0.15 eV. It would be -0.20 without the vibrations and thermal expansion, which are the learned potential's, on the structures that it relaxed.", "cells": [{"cell": "clean grain", "dft_version": "0.2.0", "k_mesh": [6, 6, 6], "energy_eV": -821225.5032094361, "stress_GPa": [[0.0319, -0.0, 0.0], [-0.0, 0.0319, -0.0], [0.0, -0.0, 0.0319]], "total_site_moment_bohr_magnetons": 0.0, "start_made_by": "the ideal lattice", "start_angstrom": {"symbols": ["Ag", "Ag", "Ag", "Ag", "Ag", "Ag", "Ag", "Ag", "Ag", "Ag", "Ag", "Ag", "Ag", "Ag", "Ag", "Ag", "Ag", "Ag", "Ag", "Ag", "Ag", "Ag", "Ag", "Ag", "Ag", "Ag", "Ag", "Ag", "Ag", "Ag", "Ag", "Ag", "Ag", "Ag", "Ag", "Ag", "Ag", "Ag", "Ag", "Ag", "Ag", "Ag", "Ag", "Ag", "Ag", "Ag", "Ag", "Ag", "Ag", "Ag", "Ag", "Ag", "Ag", "Ag", "Ag", "Ag", "Ag", "Ag", "Ag", "Ag", "Ag", "Ag", "Ag", "Ag", "Ag", "Ag", "Ag", "Ag", "Ag", "Ag", "Ag", "Ag", "Ag", "Ag", "Ag", "Ag", "Ag", "Ag", "Ag", "Ag", "Ag", "Ag", "Ag", "Ag", "Ag", "Ag", "Ag", "Ag", "Ag", "Ag", "Ag", "Ag", "Ag", "Ag", "Ag", "Ag", "Ag", "Ag", "Ag", "Ag", "Ag", "Ag", "Ag", "Ag", "Ag", "Ag", "Ag", "Ag"], "cell": [[12.3144, 0.0, 0.0], [0.0, 12.3144, 0.0], [0.0, 0.0, 12.3144]], "positions": [[0.0, 0.0, 0.0], [0.0, 2.0524, 2.0524], [2.0524, 0.0, 2.0524], [2.0524, 2.0524, 0.0], [0.0, 0.0, 4.1048], [0.0, 2.0524, 6.1572], [2.0524, 0.0, 6.1572], [2.0524, 2.0524, 4.1048], [0.0, 0.0, 8.2096], [0.0, 2.0524, 10.262], [2.0524, 0.0, 10.262], [2.0524, 2.0524, 8.2096], [0.0, 4.1048, 0.0], [0.0, 6.1572, 2.0524], [2.0524, 4.1048, 2.0524], [2.0524, 6.1572, 0.0], [0.0, 4.1048, 4.1048], [0.0, 6.1572, 6.1572], [2.0524, 4.1048, 6.1572], [2.0524, 6.1572, 4.1048], [0.0, 4.1048, 8.2096], [0.0, 6.1572, 10.262], [2.0524, 4.1048, 10.262], [2.0524, 6.1572, 8.2096], [0.0, 8.2096, 0.0], [0.0, 10.262, 2.0524], [2.0524, 8.2096, 2.0524], [2.0524, 10.262, 0.0], [0.0, 8.2096, 4.1048], [0.0, 10.262, 6.1572], [2.0524, 8.2096, 6.1572], [2.0524, 10.262, 4.1048], [0.0, 8.2096, 8.2096], [0.0, 10.262, 10.262], [2.0524, 8.2096, 10.262], [2.0524, 10.262, 8.2096], [4.1048, 0.0, 0.0], [4.1048, 2.0524, 2.0524], [6.1572, 0.0, 2.0524], [6.1572, 2.0524, 0.0], [4.1048, 0.0, 4.1048], [4.1048, 2.0524, 6.1572], [6.1572, 0.0, 6.1572], [6.1572, 2.0524, 4.1048], [4.1048, 0.0, 8.2096], [4.1048, 2.0524, 10.262], [6.1572, 0.0, 10.262], [6.1572, 2.0524, 8.2096], [4.1048, 4.1048, 0.0], [4.1048, 6.1572, 2.0524], [6.1572, 4.1048, 2.0524], [6.1572, 6.1572, 0.0], [4.1048, 4.1048, 4.1048], [4.1048, 6.1572, 6.1572], [6.1572, 4.1048, 6.1572], [6.1572, 6.1572, 4.1048], [4.1048, 4.1048, 8.2096], [4.1048, 6.1572, 10.262], [6.1572, 4.1048, 10.262], [6.1572, 6.1572, 8.2096], [4.1048, 8.2096, 0.0], [4.1048, 10.262, 2.0524], [6.1572, 8.2096, 2.0524], [6.1572, 10.262, 0.0], [4.1048, 8.2096, 4.1048], [4.1048, 10.262, 6.1572], [6.1572, 8.2096, 6.1572], [6.1572, 10.262, 4.1048], [4.1048, 8.2096, 8.2096], [4.1048, 10.262, 10.262], [6.1572, 8.2096, 10.262], [6.1572, 10.262, 8.2096], [8.2096, 0.0, 0.0], [8.2096, 2.0524, 2.0524], [10.262, 0.0, 2.0524], [10.262, 2.0524, 0.0], [8.2096, 0.0, 4.1048], [8.2096, 2.0524, 6.1572], [10.262, 0.0, 6.1572], [10.262, 2.0524, 4.1048], [8.2096, 0.0, 8.2096], [8.2096, 2.0524, 10.262], [10.262, 0.0, 10.262], [10.262, 2.0524, 8.2096], [8.2096, 4.1048, 0.0], [8.2096, 6.1572, 2.0524], [10.262, 4.1048, 2.0524], [10.262, 6.1572, 0.0], [8.2096, 4.1048, 4.1048], [8.2096, 6.1572, 6.1572], [10.262, 4.1048, 6.1572], [10.262, 6.1572, 4.1048], [8.2096, 4.1048, 8.2096], [8.2096, 6.1572, 10.262], [10.262, 4.1048, 10.262], [10.262, 6.1572, 8.2096], [8.2096, 8.2096, 0.0], [8.2096, 10.262, 2.0524], [10.262, 8.2096, 2.0524], [10.262, 10.262, 0.0], [8.2096, 8.2096, 4.1048], [8.2096, 10.262, 6.1572], [10.262, 8.2096, 6.1572], [10.262, 10.262, 4.1048], [8.2096, 8.2096, 8.2096], [8.2096, 10.262, 10.262], [10.262, 8.2096, 10.262], [10.262, 10.262, 8.2096]]}, "relaxed_by_dft_angstrom": {"symbols": ["Ag", "Ag", "Ag", "Ag", "Ag", "Ag", "Ag", "Ag", "Ag", "Ag", "Ag", "Ag", "Ag", "Ag", "Ag", "Ag", "Ag", "Ag", "Ag", "Ag", "Ag", "Ag", "Ag", "Ag", "Ag", "Ag", "Ag", "Ag", "Ag", "Ag", "Ag", "Ag", "Ag", "Ag", "Ag", "Ag", "Ag", "Ag", "Ag", "Ag", "Ag", "Ag", "Ag", "Ag", "Ag", "Ag", "Ag", "Ag", "Ag", "Ag", "Ag", "Ag", "Ag", "Ag", "Ag", "Ag", "Ag", "Ag", "Ag", "Ag", "Ag", "Ag", "Ag", "Ag", "Ag", "Ag", "Ag", "Ag", "Ag", "Ag", "Ag", "Ag", "Ag", "Ag", "Ag", "Ag", "Ag", "Ag", "Ag", "Ag", "Ag", "Ag", "Ag", "Ag", "Ag", "Ag", "Ag", "Ag", "Ag", "Ag", "Ag", "Ag", "Ag", "Ag", "Ag", "Ag", "Ag", "Ag", "Ag", "Ag", "Ag", "Ag", "Ag", "Ag", "Ag", "Ag", "Ag", "Ag"], "cell": [[12.3144, 0.0, 0.0], [0.0, 12.3144, 0.0], [0.0, 0.0, 12.3144]], "positions": [[0.0, 0.0, 0.0], [0.0, 2.0524, 2.0524], [2.0524, 0.0, 2.0524], [2.0524, 2.0524, 0.0], [0.0, 0.0, 4.1048], [0.0, 2.0524, 6.1572], [2.0524, 0.0, 6.1572], [2.0524, 2.0524, 4.1048], [0.0, 0.0, 8.2096], [0.0, 2.0524, 10.262], [2.0524, 0.0, 10.262], [2.0524, 2.0524, 8.2096], [0.0, 4.1048, 0.0], [0.0, 6.1572, 2.0524], [2.0524, 4.1048, 2.0524], [2.0524, 6.1572, 0.0], [0.0, 4.1048, 4.1048], [0.0, 6.1572, 6.1572], [2.0524, 4.1048, 6.1572], [2.0524, 6.1572, 4.1048], [0.0, 4.1048, 8.2096], [0.0, 6.1572, 10.262], [2.0524, 4.1048, 10.262], [2.0524, 6.1572, 8.2096], [0.0, 8.2096, 0.0], [0.0, 10.262, 2.0524], [2.0524, 8.2096, 2.0524], [2.0524, 10.262, 0.0], [0.0, 8.2096, 4.1048], [0.0, 10.262, 6.1572], [2.0524, 8.2096, 6.1572], [2.0524, 10.262, 4.1048], [0.0, 8.2096, 8.2096], [0.0, 10.262, 10.262], [2.0524, 8.2096, 10.262], [2.0524, 10.262, 8.2096], [4.1048, 0.0, 0.0], [4.1048, 2.0524, 2.0524], [6.1572, 0.0, 2.0524], [6.1572, 2.0524, 0.0], [4.1048, 0.0, 4.1048], [4.1048, 2.0524, 6.1572], [6.1572, 0.0, 6.1572], [6.1572, 2.0524, 4.1048], [4.1048, 0.0, 8.2096], [4.1048, 2.0524, 10.262], [6.1572, 0.0, 10.262], [6.1572, 2.0524, 8.2096], [4.1048, 4.1048, 0.0], [4.1048, 6.1572, 2.0524], [6.1572, 4.1048, 2.0524], [6.1572, 6.1572, 0.0], [4.1048, 4.1048, 4.1048], [4.1048, 6.1572, 6.1572], [6.1572, 4.1048, 6.1572], [6.1572, 6.1572, 4.1048], [4.1048, 4.1048, 8.2096], [4.1048, 6.1572, 10.262], [6.1572, 4.1048, 10.262], [6.1572, 6.1572, 8.2096], [4.1048, 8.2096, 0.0], [4.1048, 10.262, 2.0524], [6.1572, 8.2096, 2.0524], [6.1572, 10.262, 0.0], [4.1048, 8.2096, 4.1048], [4.1048, 10.262, 6.1572], [6.1572, 8.2096, 6.1572], [6.1572, 10.262, 4.1048], [4.1048, 8.2096, 8.2096], [4.1048, 10.262, 10.262], [6.1572, 8.2096, 10.262], [6.1572, 10.262, 8.2096], [8.2096, 0.0, 0.0], [8.2096, 2.0524, 2.0524], [10.262, 0.0, 2.0524], [10.262, 2.0524, 0.0], [8.2096, 0.0, 4.1048], [8.2096, 2.0524, 6.1572], [10.262, 0.0, 6.1572], [10.262, 2.0524, 4.1048], [8.2096, 0.0, 8.2096], [8.2096, 2.0524, 10.262], [10.262, 0.0, 10.262], [10.262, 2.0524, 8.2096], [8.2096, 4.1048, 0.0], [8.2096, 6.1572, 2.0524], [10.262, 4.1048, 2.0524], [10.262, 6.1572, 0.0], [8.2096, 4.1048, 4.1048], [8.2096, 6.1572, 6.1572], [10.262, 4.1048, 6.1572], [10.262, 6.1572, 4.1048], [8.2096, 4.1048, 8.2096], [8.2096, 6.1572, 10.262], [10.262, 4.1048, 10.262], [10.262, 6.1572, 8.2096], [8.2096, 8.2096, 0.0], [8.2096, 10.262, 2.0524], [10.262, 8.2096, 2.0524], [10.262, 10.262, 0.0], [8.2096, 8.2096, 4.1048], [8.2096, 10.262, 6.1572], [10.262, 8.2096, 6.1572], [10.262, 10.262, 4.1048], [8.2096, 8.2096, 8.2096], [8.2096, 10.262, 10.262], [10.262, 8.2096, 10.262], [10.262, 10.262, 8.2096]]}}, {"cell": "grain with one Zr", "site": "in place of one Ag, 12 neighbours at 2.92 Å and the next at 4.10", "energy_from_the_grain_eV": 0.0, "k_mesh": [6, 6, 6], "energy_eV": -817816.0998092756, "stress_GPa": [[-0.2323, -0.0, 0.0], [-0.0, -0.2323, 0.0], [0.0, 0.0, -0.2323]], "total_site_moment_bohr_magnetons": 0.0, "start_made_by": "relaxation in the learned potential PET-OMat", "start_angstrom": {"symbols": ["Zr", "Ag", "Ag", "Ag", "Ag", "Ag", "Ag", "Ag", "Ag", "Ag", "Ag", "Ag", "Ag", "Ag", "Ag", "Ag", "Ag", "Ag", "Ag", "Ag", "Ag", "Ag", "Ag", "Ag", "Ag", "Ag", "Ag", "Ag", "Ag", "Ag", "Ag", "Ag", "Ag", "Ag", "Ag", "Ag", "Ag", "Ag", "Ag", "Ag", "Ag", "Ag", "Ag", "Ag", "Ag", "Ag", "Ag", "Ag", "Ag", "Ag", "Ag", "Ag", "Ag", "Ag", "Ag", "Ag", "Ag", "Ag", "Ag", "Ag", "Ag", "Ag", "Ag", "Ag", "Ag", "Ag", "Ag", "Ag", "Ag", "Ag", "Ag", "Ag", "Ag", "Ag", "Ag", "Ag", "Ag", "Ag", "Ag", "Ag", "Ag", "Ag", "Ag", "Ag", "Ag", "Ag", "Ag", "Ag", "Ag", "Ag", "Ag", "Ag", "Ag", "Ag", "Ag", "Ag", "Ag", "Ag", "Ag", "Ag", "Ag", "Ag", "Ag", "Ag", "Ag", "Ag", "Ag", "Ag"], "cell": [[12.3144, 0.0, 0.0], [0.0, 12.3144, 0.0], [0.0, 0.0, 12.3144]], "positions": [[0.001141, 0.002503, 0.005775], [0.001141, 2.070209, 2.073481], [2.068848, 0.002503, 2.073481], [2.068848, 2.070209, 0.005775], [0.001141, 0.002503, 4.105357], [0.001141, 2.051705, 6.162975], [2.050343, 0.002503, 6.162975], [2.056847, 2.058209, 4.116493], [0.001141, 0.002503, 8.220593], [0.001141, 2.070209, 10.252469], [2.068848, 0.002503, 10.252469], [2.056847, 2.058209, 8.209457], [0.001141, 4.102085, 0.005775], [0.001141, 6.159703, 2.054977], [2.056847, 4.113221, 2.061481], [2.050343, 6.159703, 0.005775], [0.001141, 4.118979, 4.122251], [0.001141, 6.159703, 6.162975], [2.055448, 4.107621, 6.162975], [2.055448, 6.159703, 4.110893], [0.001141, 4.118979, 8.203699], [0.001141, 6.159703, 10.270974], [2.056847, 4.113221, 10.26447], [2.055448, 6.159703, 8.215058], [0.001141, 8.217322, 0.005775], [0.001141, 10.249197, 2.073481], [2.056847, 8.206185, 2.061481], [2.068848, 10.249197, 0.005775], [0.001141, 8.200427, 4.122251], [0.001141, 10.267702, 6.162975], [2.055448, 8.211786, 6.162975], [2.056847, 10.261198, 4.116493], [0.001141, 8.200427, 8.203699], [0.001141, 10.249197, 10.252469], [2.056847, 8.206185, 10.26447], [2.056847, 10.261198, 8.209457], [4.100723, 0.002503, 0.005775], [4.11186, 2.058209, 2.061481], [6.158341, 0.002503, 2.054977], [6.158341, 2.051705, 0.005775], [4.117617, 0.002503, 4.122251], [4.106259, 2.056809, 6.162975], [6.158341, 0.002503, 6.162975], [6.158341, 2.056809, 4.110893], [4.117617, 0.002503, 8.203699], [4.11186, 2.058209, 10.26447], [6.158341, 0.002503, 10.270974], [6.158341, 2.056809, 8.215058], [4.117617, 4.118979, 0.005775], [4.106259, 6.159703, 2.060081], [6.158341, 4.107621, 2.060081], [6.158341, 6.159703, 0.005775], [4.106672, 4.108033, 4.111305], [4.106325, 6.159703, 6.162975], [6.158341, 4.107687, 6.162975], [6.158341, 6.159703, 4.110959], [4.106672, 4.108033, 8.214645], [4.106259, 6.159703, 10.265869], [6.158341, 4.107621, 10.265869], [6.158341, 6.159703, 8.214991], [4.117617, 8.200427, 0.005775], [4.11186, 10.261198, 2.061481], [6.158341, 8.211786, 2.060081], [6.158341, 10.267702, 0.005775], [4.106672, 8.211373, 4.111305], [4.106259, 10.262597, 6.162975], [6.158341, 8.211719, 6.162975], [6.158341, 10.262597, 4.110893], [4.106672, 8.211373, 8.214645], [4.11186, 10.261198, 10.26447], [6.158341, 8.211786, 10.265869], [6.158341, 10.262597, 8.215058], [8.21596, 0.002503, 0.005775], [8.204823, 2.058209, 2.061481], [10.247835, 0.002503, 2.073481], [10.247835, 2.070209, 0.005775], [8.199066, 0.002503, 4.122251], [8.210424, 2.056809, 6.162975], [10.26634, 0.002503, 6.162975], [10.259836, 2.058209, 4.116493], [8.199066, 0.002503, 8.203699], [8.204823, 2.058209, 10.26447], [10.247835, 0.002503, 10.252469], [10.259836, 2.058209, 8.209457], [8.199066, 4.118979, 0.005775], [8.210424, 6.159703, 2.060081], [10.259836, 4.113221, 2.061481], [10.26634, 6.159703, 0.005775], [8.210011, 4.108033, 4.111305], [8.210357, 6.159703, 6.162975], [10.261235, 4.107621, 6.162975], [10.261235, 6.159703, 4.110893], [8.210011, 4.108033, 8.214645], [8.210424, 6.159703, 10.265869], [10.259836, 4.113221, 10.26447], [10.261235, 6.159703, 8.215058], [8.199066, 8.200427, 0.005775], [8.204823, 10.261198, 2.061481], [10.259836, 8.206185, 2.061481], [10.247835, 10.249197, 0.005775], [8.210011, 8.211373, 4.111305], [8.210424, 10.262597, 6.162975], [10.261235, 8.211786, 6.162975], [10.259836, 10.261198, 4.116493], [8.210011, 8.211373, 8.214645], [8.204823, 10.261198, 10.26447], [10.259836, 8.206185, 10.26447], [10.259836, 10.261198, 8.209457]]}, "relaxed_by_dft_angstrom": {"symbols": ["Zr", "Ag", "Ag", "Ag", "Ag", "Ag", "Ag", "Ag", "Ag", "Ag", "Ag", "Ag", "Ag", "Ag", "Ag", "Ag", "Ag", "Ag", "Ag", "Ag", "Ag", "Ag", "Ag", "Ag", "Ag", "Ag", "Ag", "Ag", "Ag", "Ag", "Ag", "Ag", "Ag", "Ag", "Ag", "Ag", "Ag", "Ag", "Ag", "Ag", "Ag", "Ag", "Ag", "Ag", "Ag", "Ag", "Ag", "Ag", "Ag", "Ag", "Ag", "Ag", "Ag", "Ag", "Ag", "Ag", "Ag", "Ag", "Ag", "Ag", "Ag", "Ag", "Ag", "Ag", "Ag", "Ag", "Ag", "Ag", "Ag", "Ag", "Ag", "Ag", "Ag", "Ag", "Ag", "Ag", "Ag", "Ag", "Ag", "Ag", "Ag", "Ag", "Ag", "Ag", "Ag", "Ag", "Ag", "Ag", "Ag", "Ag", "Ag", "Ag", "Ag", "Ag", "Ag", "Ag", "Ag", "Ag", "Ag", "Ag", "Ag", "Ag", "Ag", "Ag", "Ag", "Ag", "Ag", "Ag"], "cell": [[12.3144, 0.0, 0.0], [0.0, 12.3144, 0.0], [0.0, 0.0, 12.3144]], "positions": [[0.001141, 0.002503, 0.005775], [0.001141, 2.070209, 2.073481], [2.068847, 0.002503, 2.073481], [2.068847, 2.070209, 0.005775], [0.001141, 0.002503, 4.105357], [0.001141, 2.051705, 6.162975], [2.050343, 0.002503, 6.162975], [2.056847, 2.058209, 4.116493], [0.001141, 0.002503, 8.220593], [0.001141, 2.070209, 10.252469], [2.068847, 0.002503, 10.252469], [2.056847, 2.058209, 8.209457], [0.001141, 4.102085, 0.005775], [0.001141, 6.159703, 2.054977], [2.056847, 4.113221, 2.061481], [2.050343, 6.159703, 0.005775], [0.001141, 4.118979, 4.122251], [0.001141, 6.159703, 6.162975], [2.055447, 4.107621, 6.162975], [2.055447, 6.159703, 4.110893], [0.001141, 4.118979, 8.203699], [0.001141, 6.159703, 10.270974], [2.056847, 4.113221, 10.26447], [2.055447, 6.159703, 8.215058], [0.001141, 8.217321, 0.005775], [0.001141, 10.249197, 2.073481], [2.056847, 8.206185, 2.061481], [2.068847, 10.249197, 0.005775], [0.001141, 8.200427, 4.122251], [0.001141, 10.267702, 6.162975], [2.055447, 8.211786, 6.162975], [2.056847, 10.261198, 4.116493], [0.001141, 8.200427, 8.203699], [0.001141, 10.249197, 10.252469], [2.056847, 8.206185, 10.26447], [2.056847, 10.261198, 8.209457], [4.100723, 0.002503, 0.005775], [4.111859, 2.058209, 2.061481], [6.158341, 0.002503, 2.054977], [6.158341, 2.051705, 0.005775], [4.117617, 0.002503, 4.122251], [4.106259, 2.056809, 6.162975], [6.158341, 0.002503, 6.162975], [6.158341, 2.056809, 4.110893], [4.117617, 0.002503, 8.203699], [4.111859, 2.058209, 10.26447], [6.158341, 0.002503, 10.270974], [6.158341, 2.056809, 8.215058], [4.117617, 4.118979, 0.005775], [4.106259, 6.159703, 2.060081], [6.158341, 4.107621, 2.060081], [6.158341, 6.159703, 0.005775], [4.106671, 4.108033, 4.111305], [4.106325, 6.159703, 6.162975], [6.158341, 4.107687, 6.162975], [6.158341, 6.159703, 4.110959], [4.106671, 4.108033, 8.214645], [4.106259, 6.159703, 10.265869], [6.158341, 4.107621, 10.265869], [6.158341, 6.159703, 8.214991], [4.117617, 8.200427, 0.005775], [4.111859, 10.261198, 2.061481], [6.158341, 8.211786, 2.060081], [6.158341, 10.267702, 0.005775], [4.106671, 8.211373, 4.111305], [4.106259, 10.262597, 6.162975], [6.158341, 8.211719, 6.162975], [6.158341, 10.262597, 4.110893], [4.106671, 8.211373, 8.214645], [4.111859, 10.261198, 10.26447], [6.158341, 8.211786, 10.265869], [6.158341, 10.262597, 8.215058], [8.21596, 0.002503, 0.005775], [8.204823, 2.058209, 2.061481], [10.247835, 0.002503, 2.073481], [10.247835, 2.070209, 0.005775], [8.199065, 0.002503, 4.122251], [8.210424, 2.056809, 6.162975], [10.26634, 0.002503, 6.162975], [10.259836, 2.058209, 4.116493], [8.199065, 0.002503, 8.203699], [8.204823, 2.058209, 10.26447], [10.247835, 0.002503, 10.252469], [10.259836, 2.058209, 8.209457], [8.199065, 4.118979, 0.005775], [8.210424, 6.159703, 2.060081], [10.259836, 4.113221, 2.061481], [10.26634, 6.159703, 0.005775], [8.210011, 4.108033, 4.111305], [8.210357, 6.159703, 6.162975], [10.261235, 4.107621, 6.162975], [10.261235, 6.159703, 4.110893], [8.210011, 4.108033, 8.214645], [8.210424, 6.159703, 10.265869], [10.259836, 4.113221, 10.26447], [10.261235, 6.159703, 8.215058], [8.199065, 8.200427, 0.005775], [8.204823, 10.261198, 2.061481], [10.259836, 8.206185, 2.061481], [10.247835, 10.249197, 0.005775], [8.210011, 8.211373, 4.111305], [8.210424, 10.262597, 6.162975], [10.261235, 8.211786, 6.162975], [10.259836, 10.261198, 4.116493], [8.210011, 8.211373, 8.214645], [8.204823, 10.261198, 10.26447], [10.259836, 8.206185, 10.26447], [10.259836, 10.261198, 8.209457]]}}, {"cell": "clean Σ5(210) tilt boundary", "dft_version": "0.2.0", "k_mesh": [4, 4, 2], "energy_eV": -669141.2362920506, "stress_GPa": [[1.3057, 0.0132, -0.051], [0.0132, 1.2014, -0.0034], [-0.051, -0.0034, -0.1308]], "total_site_moment_bohr_magnetons": 0.0, "start_made_by": "relaxation in the learned potential PET-OMat", "start_angstrom": {"symbols": ["Ag", "Ag", "Ag", "Ag", "Ag", "Ag", "Ag", "Ag", "Ag", "Ag", "Ag", "Ag", "Ag", "Ag", "Ag", "Ag", "Ag", "Ag", "Ag", "Ag", "Ag", "Ag", "Ag", "Ag", "Ag", "Ag", "Ag", "Ag", "Ag", "Ag", "Ag", "Ag", "Ag", "Ag", "Ag", "Ag", "Ag", "Ag", "Ag", "Ag", "Ag", "Ag", "Ag", "Ag", "Ag", "Ag", "Ag", "Ag", "Ag", "Ag", "Ag", "Ag", "Ag", "Ag", "Ag", "Ag", "Ag", "Ag", "Ag", "Ag", "Ag", "Ag", "Ag", "Ag", "Ag", "Ag", "Ag", "Ag", "Ag", "Ag", "Ag", "Ag", "Ag", "Ag", "Ag", "Ag", "Ag", "Ag", "Ag", "Ag", "Ag", "Ag", "Ag", "Ag", "Ag", "Ag", "Ag", "Ag"], "cell": [[8.2096, 0.0, 0.0], [0.0, 9.178612, 0.0], [-2.086607, -0.99435, 21.018016]], "positions": [[4.089024, 8.256293, 16.627989], [6.142003, 0.903099, 17.234686], [4.088238, 2.681106, 18.264628], [4.086568, -0.025591, 19.234458], [6.138613, 1.785437, 20.091038], [6.138216, -0.969937, 21.029287], [2.067226, 1.858345, 0.949521], [4.119271, 3.669373, 1.806101], [4.117601, 0.962676, 2.775931], [2.063837, 2.740683, 3.805873], [2.064415, -0.023205, 4.41257], [4.09485, 1.889257, 15.314004], [6.152598, 3.696164, 14.006377], [2.047159, 0.931087, 13.394127], [4.10083, 2.707846, 12.372194], [4.102263, 0.012988, 11.399989], [2.05052, 1.821891, 10.520279], [4.103576, 3.630794, 9.64057], [4.10501, 0.935936, 8.668365], [6.158681, 2.712695, 7.646432], [2.053241, -0.052382, 7.034182], [4.11099, 1.754525, 5.726555], [6.141424, 3.666987, 16.627989], [-0.015197, 5.492405, 17.234686], [6.140638, 7.270412, 18.264628], [6.138968, 4.563715, 19.234458], [-0.018587, 6.374743, 20.091038], [-0.018984, 3.619369, 21.029287], [4.119626, 6.447651, 0.949521], [6.171671, 8.258678, 1.806101], [6.170001, 5.551982, 2.775931], [4.116237, 7.329989, 3.805873], [4.116815, 4.566101, 4.41257], [6.14725, 6.478562, 15.314004], [-0.004602, 8.28547, 14.006377], [4.099559, 5.520393, 13.394127], [6.15323, 7.297152, 12.372194], [6.154663, 4.602294, 11.399989], [4.10292, 6.411197, 10.520279], [6.155976, 8.2201, 9.64057], [6.15741, 5.525242, 8.668365], [0.001481, 7.302001, 7.646432], [4.105641, 4.536924, 7.034182], [6.16339, 6.343831, 5.726555], [-0.015776, 8.256293, 16.627989], [2.037203, 0.903099, 17.234686], [-0.016562, 2.681106, 18.264628], [-0.018232, -0.025591, 19.234458], [2.033813, 1.785437, 20.091038], [2.033416, -0.969937, 21.029287], [6.172026, 1.858345, 0.949521], [0.014471, 3.669373, 1.806101], [0.012801, 0.962676, 2.775931], [6.168637, 2.740683, 3.805873], [6.169215, -0.023205, 4.41257], [-0.00995, 1.889257, 15.314004], [2.047798, 3.696164, 14.006377], [6.151959, 0.931087, 13.394127], [-0.00397, 2.707846, 12.372194], [-0.002537, 0.012988, 11.399989], [6.15532, 1.821891, 10.520279], [-0.001224, 3.630794, 9.64057], [0.00021, 0.935936, 8.668365], [2.053881, 2.712695, 7.646432], [6.158041, -0.052382, 7.034182], [0.00619, 1.754525, 5.726555], [2.036624, 3.666987, 16.627989], [4.089603, 5.492405, 17.234686], [2.035838, 7.270412, 18.264628], [2.034168, 4.563715, 19.234458], [4.086213, 6.374743, 20.091038], [4.085816, 3.619369, 21.029287], [0.014826, 6.447651, 0.949521], [2.066871, 8.258678, 1.806101], [2.065201, 5.551982, 2.775931], [0.011437, 7.329989, 3.805873], [0.012015, 4.566101, 4.41257], [2.04245, 6.478562, 15.314004], [4.100198, 8.28547, 14.006377], [-0.005241, 5.520393, 13.394127], [2.04843, 7.297152, 12.372194], [2.049863, 4.602294, 11.399989], [-0.00188, 6.411197, 10.520279], [2.051176, 8.2201, 9.64057], [2.05261, 5.525242, 8.668365], [4.106281, 7.302001, 7.646432], [0.000841, 4.536924, 7.034182], [2.05859, 6.343831, 5.726555]]}, "relaxed_by_dft_angstrom": {"symbols": ["Ag", "Ag", "Ag", "Ag", "Ag", "Ag", "Ag", "Ag", "Ag", "Ag", "Ag", "Ag", "Ag", "Ag", "Ag", "Ag", "Ag", "Ag", "Ag", "Ag", "Ag", "Ag", "Ag", "Ag", "Ag", "Ag", "Ag", "Ag", "Ag", "Ag", "Ag", "Ag", "Ag", "Ag", "Ag", "Ag", "Ag", "Ag", "Ag", "Ag", "Ag", "Ag", "Ag", "Ag", "Ag", "Ag", "Ag", "Ag", "Ag", "Ag", "Ag", "Ag", "Ag", "Ag", "Ag", "Ag", "Ag", "Ag", "Ag", "Ag", "Ag", "Ag", "Ag", "Ag", "Ag", "Ag", "Ag", "Ag", "Ag", "Ag", "Ag", "Ag", "Ag", "Ag", "Ag", "Ag", "Ag", "Ag", "Ag", "Ag", "Ag", "Ag", "Ag", "Ag", "Ag", "Ag", "Ag", "Ag"], "cell": [[8.2096, 0.0, 0.0], [0.0, 9.178612, 0.0], [-2.086607, -0.99435, 21.018016]], "positions": [[4.089024, 8.256293, 16.627989], [6.142003, 0.903099, 17.234686], [4.088238, 2.681106, 18.264628], [4.086568, -0.025591, 19.234458], [6.138613, 1.785437, 20.091038], [6.138216, -0.969937, 21.029287], [2.067226, 1.858345, 0.949521], [4.119271, 3.669373, 1.806101], [4.117601, 0.962676, 2.775931], [2.063837, 2.740683, 3.805873], [2.064415, -0.023205, 4.41257], [4.09485, 1.889257, 15.314004], [6.152598, 3.696164, 14.006377], [2.047159, 0.931087, 13.394127], [4.10083, 2.707846, 12.372194], [4.102263, 0.012988, 11.399989], [2.05052, 1.821891, 10.520279], [4.103576, 3.630794, 9.64057], [4.10501, 0.935936, 8.668365], [6.158681, 2.712695, 7.646432], [2.053241, -0.052382, 7.034182], [4.11099, 1.754525, 5.726555], [6.141424, 3.666987, 16.627989], [-0.015197, 5.492405, 17.234686], [6.140638, 7.270412, 18.264628], [6.138968, 4.563715, 19.234458], [-0.018587, 6.374743, 20.091038], [-0.018984, 3.619369, 21.029287], [4.119626, 6.447651, 0.949521], [6.171671, 8.258679, 1.806101], [6.170001, 5.551982, 2.775931], [4.116237, 7.329989, 3.805873], [4.116815, 4.566101, 4.41257], [6.14725, 6.478563, 15.314004], [-0.004602, 8.28547, 14.006377], [4.099559, 5.520393, 13.394127], [6.15323, 7.297152, 12.372194], [6.154663, 4.602294, 11.399989], [4.10292, 6.411197, 10.520279], [6.155976, 8.2201, 9.64057], [6.15741, 5.525242, 8.668365], [0.001481, 7.302001, 7.646432], [4.105641, 4.536924, 7.034182], [6.16339, 6.343831, 5.726555], [-0.015776, 8.256293, 16.627989], [2.037203, 0.903099, 17.234686], [-0.016562, 2.681106, 18.264628], [-0.018232, -0.025591, 19.234458], [2.033813, 1.785437, 20.091038], [2.033416, -0.969937, 21.029287], [6.172026, 1.858345, 0.949521], [0.014471, 3.669373, 1.806101], [0.012801, 0.962676, 2.775931], [6.168637, 2.740683, 3.805873], [6.169215, -0.023205, 4.41257], [-0.00995, 1.889257, 15.314004], [2.047798, 3.696164, 14.006377], [6.151959, 0.931087, 13.394127], [-0.00397, 2.707846, 12.372194], [-0.002537, 0.012988, 11.399989], [6.15532, 1.821891, 10.520279], [-0.001224, 3.630794, 9.64057], [0.00021, 0.935936, 8.668365], [2.053881, 2.712695, 7.646432], [6.158041, -0.052382, 7.034182], [0.00619, 1.754525, 5.726555], [2.036624, 3.666987, 16.627989], [4.089603, 5.492405, 17.234686], [2.035838, 7.270412, 18.264628], [2.034168, 4.563715, 19.234458], [4.086213, 6.374743, 20.091038], [4.085816, 3.619369, 21.029287], [0.014826, 6.447651, 0.949521], [2.066871, 8.258679, 1.806101], [2.065201, 5.551982, 2.775931], [0.011437, 7.329989, 3.805873], [0.012015, 4.566101, 4.41257], [2.04245, 6.478563, 15.314004], [4.100198, 8.28547, 14.006377], [-0.005241, 5.520393, 13.394127], [2.04843, 7.297152, 12.372194], [2.049863, 4.602294, 11.399989], [-0.00188, 6.411197, 10.520279], [2.051176, 8.2201, 9.64057], [2.05261, 5.525242, 8.668365], [4.106281, 7.302001, 7.646432], [0.000841, 4.536924, 7.034182], [2.05859, 6.343831, 5.726555]]}}, {"cell": "Σ5(210) tilt boundary with one Zr", "site": "in place of one Ag, 0.0 Å from site 3, 12 neighbours at 3.00–3.11 Å and the next at 4.02", "energy_from_the_grain_eV": -0.24, "k_mesh": [4, 4, 2], "energy_eV": -665732.0723895949, "stress_GPa": [[1.0978, 0.0056, -0.0453], [0.0056, 1.1014, -0.0379], [-0.0453, -0.0379, -0.4273]], "total_site_moment_bohr_magnetons": 0.0, "start_made_by": "relaxation in the learned potential PET-OMat", "start_angstrom": {"symbols": ["Ag", "Ag", "Ag", "Ag", "Ag", "Ag", "Ag", "Ag", "Ag", "Ag", "Ag", "Ag", "Ag", "Ag", "Ag", "Ag", "Ag", "Ag", "Ag", "Ag", "Ag", "Ag", "Ag", "Ag", "Ag", "Ag", "Ag", "Ag", "Ag", "Ag", "Ag", "Ag", "Ag", "Ag", "Ag", "Ag", "Ag", "Ag", "Ag", "Ag", "Ag", "Ag", "Ag", "Ag", "Ag", "Ag", "Ag", "Ag", "Ag", "Ag", "Ag", "Ag", "Ag", "Ag", "Ag", "Zr", "Ag", "Ag", "Ag", "Ag", "Ag", "Ag", "Ag", "Ag", "Ag", "Ag", "Ag", "Ag", "Ag", "Ag", "Ag", "Ag", "Ag", "Ag", "Ag", "Ag", "Ag", "Ag", "Ag", "Ag", "Ag", "Ag", "Ag", "Ag", "Ag", "Ag", "Ag", "Ag"], "cell": [[8.2096, 0.0, 0.0], [0.0, 9.178612, 0.0], [-2.086607, -0.99435, 21.018016]], "positions": [[4.089316, 8.246717, 16.633451], [6.116007, 0.902079, 17.269705], [4.088305, 2.696934, 18.30299], [4.087677, -0.032011, 19.258189], [6.138255, 1.792763, 20.112716], [6.142706, -0.968349, 21.039444], [2.066984, 1.860716, 0.955643], [4.119604, 3.673164, 1.817334], [4.11776, 0.963741, 2.7836], [2.064024, 2.743659, 3.806725], [2.063201, -0.018427, 4.418974], [4.097351, 1.869638, 15.319223], [6.135222, 3.68903, 14.011557], [2.069156, 0.926855, 13.371171], [4.100478, 2.716634, 12.347343], [4.102489, 0.003596, 11.382184], [2.051113, 1.827091, 10.504538], [4.103171, 3.63644, 9.637521], [4.104057, 0.941467, 8.666149], [6.159335, 2.718504, 7.640679], [2.053412, -0.049944, 7.038197], [4.111058, 1.75539, 5.728805], [6.123403, 3.666276, 16.637412], [-0.016047, 5.477042, 17.213099], [6.152833, 7.275082, 18.26892], [6.145446, 4.572601, 19.244558], [-0.018004, 6.382247, 20.092019], [-0.018636, 3.628121, 21.051453], [4.117717, 6.452409, 0.95908], [6.171211, 8.261025, 1.811829], [6.16988, 5.556324, 2.783247], [4.116721, 7.333341, 3.816486], [4.117328, 4.567898, 4.419575], [6.133629, 6.461102, 15.318736], [-0.004076, 8.308167, 14.01317], [4.099262, 5.531931, 13.365838], [6.164266, 7.297018, 12.37915], [6.158371, 4.606404, 11.404123], [4.103533, 6.412327, 10.523002], [6.165131, 8.220462, 9.641927], [6.160818, 5.527853, 8.673692], [0.000339, 7.305069, 7.645242], [4.105007, 4.54586, 7.039865], [6.159382, 6.346478, 5.73253], [-0.01565, 8.286603, 16.630285], [2.063454, 0.902213, 17.267422], [-0.015642, 2.680167, 18.277633], [-0.017865, -0.019292, 19.245043], [2.035159, 1.792569, 20.112883], [2.029143, -0.968566, 21.039504], [6.171024, 1.860806, 0.961242], [0.013539, 3.672867, 1.814837], [0.01267, 0.964744, 2.783817], [6.168512, 2.742206, 3.81295], [6.169609, -0.021466, 4.417456], [-0.010552, 1.929356, 15.324596], [2.064731, 3.687743, 14.013207], [6.129861, 0.927114, 13.370165], [-0.003932, 2.704928, 12.370575], [-0.002427, 0.019425, 11.400894], [6.154238, 1.82742, 10.504885], [-0.000703, 3.637047, 9.630963], [6e-05, 0.938695, 8.670068], [2.052184, 2.718355, 7.637754], [6.156304, -0.049031, 7.037958], [0.006555, 1.75639, 5.732208], [2.055132, 3.667102, 16.638653], [4.088892, 5.508486, 17.278178], [2.023872, 7.275487, 18.269861], [2.028922, 4.572913, 19.244986], [4.087439, 6.377834, 20.099945], [4.085413, 3.628453, 21.043031], [0.016568, 6.452396, 0.959179], [2.066537, 8.259842, 1.817419], [2.066706, 5.559304, 2.790124], [0.01083, 7.332674, 3.815497], [0.011762, 4.567991, 4.41297], [2.054153, 6.460958, 15.318938], [4.10002, 8.276074, 14.007972], [-0.005617, 5.497994, 13.430858], [2.03762, 7.296916, 12.378751], [2.0457, 4.605452, 11.404921], [-0.001526, 6.412866, 10.537508], [2.042037, 8.219089, 9.641851], [2.047358, 5.52787, 8.673833], [4.105552, 7.307068, 7.66214], [4e-06, 4.546028, 7.030066], [2.06239, 6.347476, 5.735736]]}, "relaxed_by_dft_angstrom": {"symbols": ["Ag", "Ag", "Ag", "Ag", "Ag", "Ag", "Ag", "Ag", "Ag", "Ag", "Ag", "Ag", "Ag", "Ag", "Ag", "Ag", "Ag", "Ag", "Ag", "Ag", "Ag", "Ag", "Ag", "Ag", "Ag", "Ag", "Ag", "Ag", "Ag", "Ag", "Ag", "Ag", "Ag", "Ag", "Ag", "Ag", "Ag", "Ag", "Ag", "Ag", "Ag", "Ag", "Ag", "Ag", "Ag", "Ag", "Ag", "Ag", "Ag", "Ag", "Ag", "Ag", "Ag", "Ag", "Ag", "Zr", "Ag", "Ag", "Ag", "Ag", "Ag", "Ag", "Ag", "Ag", "Ag", "Ag", "Ag", "Ag", "Ag", "Ag", "Ag", "Ag", "Ag", "Ag", "Ag", "Ag", "Ag", "Ag", "Ag", "Ag", "Ag", "Ag", "Ag", "Ag", "Ag", "Ag", "Ag", "Ag"], "cell": [[8.2096, 0.0, 0.0], [0.0, 9.178612, 0.0], [-2.086607, -0.99435, 21.018016]], "positions": [[4.089316, 8.246717, 16.633451], [6.116007, 0.902079, 17.269705], [4.088305, 2.696934, 18.30299], [4.087677, -0.032011, 19.258189], [6.138255, 1.792763, 20.112716], [6.142706, -0.968349, 21.039444], [2.066984, 1.860716, 0.955643], [4.119604, 3.673164, 1.817334], [4.11776, 0.963741, 2.7836], [2.064024, 2.743659, 3.806725], [2.063201, -0.018427, 4.418974], [4.097351, 1.869638, 15.319223], [6.135222, 3.68903, 14.011557], [2.069156, 0.926855, 13.371171], [4.100478, 2.716634, 12.347343], [4.102489, 0.003596, 11.382184], [2.051113, 1.827091, 10.504538], [4.103171, 3.63644, 9.637521], [4.104057, 0.941467, 8.666149], [6.159335, 2.718504, 7.640679], [2.053412, -0.049944, 7.038197], [4.111058, 1.75539, 5.728805], [6.123403, 3.666276, 16.637412], [-0.016047, 5.477042, 17.213099], [6.152833, 7.275082, 18.26892], [6.145446, 4.572601, 19.244558], [-0.018004, 6.382247, 20.092019], [-0.018636, 3.628121, 21.051453], [4.117717, 6.452409, 0.95908], [6.171211, 8.261025, 1.811829], [6.16988, 5.556324, 2.783247], [4.116721, 7.333341, 3.816486], [4.117328, 4.567898, 4.419575], [6.133629, 6.461102, 15.318736], [-0.004076, 8.308167, 14.01317], [4.099262, 5.531931, 13.365838], [6.164266, 7.297018, 12.37915], [6.158371, 4.606404, 11.404123], [4.103533, 6.412327, 10.523002], [6.165131, 8.220462, 9.641927], [6.160818, 5.527853, 8.673692], [0.000339, 7.305069, 7.645242], [4.105007, 4.54586, 7.039865], [6.159382, 6.346478, 5.73253], [-0.01565, 8.286603, 16.630285], [2.063454, 0.902213, 17.267422], [-0.015642, 2.680167, 18.277633], [-0.017865, -0.019292, 19.245043], [2.035159, 1.792569, 20.112883], [2.029143, -0.968566, 21.039504], [6.171024, 1.860806, 0.961242], [0.013539, 3.672867, 1.814837], [0.01267, 0.964744, 2.783817], [6.168512, 2.742206, 3.81295], [6.169609, -0.021466, 4.417456], [-0.010552, 1.929356, 15.324596], [2.064731, 3.687743, 14.013207], [6.129861, 0.927114, 13.370165], [-0.003932, 2.704928, 12.370575], [-0.002427, 0.019425, 11.400894], [6.154238, 1.82742, 10.504885], [-0.000703, 3.637047, 9.630963], [6e-05, 0.938695, 8.670068], [2.052184, 2.718355, 7.637754], [6.156304, -0.049031, 7.037958], [0.006555, 1.75639, 5.732208], [2.055132, 3.667102, 16.638653], [4.088892, 5.508486, 17.278178], [2.023872, 7.275487, 18.269861], [2.028922, 4.572913, 19.244986], [4.087439, 6.377834, 20.099945], [4.085413, 3.628453, 21.043031], [0.016568, 6.452396, 0.959179], [2.066537, 8.259842, 1.817419], [2.066706, 5.559304, 2.790124], [0.01083, 7.332674, 3.815497], [0.011762, 4.567991, 4.41297], [2.054153, 6.460958, 15.318938], [4.10002, 8.276074, 14.007972], [-0.005617, 5.497994, 13.430858], [2.03762, 7.296916, 12.378751], [2.0457, 4.605452, 11.404921], [-0.001526, 6.412866, 10.537508], [2.042037, 8.219089, 9.641851], [2.047358, 5.52787, 8.673833], [4.105552, 7.307068, 7.66214], [4e-06, 4.546028, 7.030066], [2.06239, 6.347476, 5.735736]]}}, {"cell": "Σ5(210) tilt boundary with one Zr", "site": "in place of one Ag, 0.2 Å from site 2, 11 neighbours at 2.86–3.12 Å and the next at 3.59", "energy_from_the_grain_eV": -0.204, "k_mesh": [4, 4, 2], "energy_eV": -665732.040670464, "stress_GPa": [[1.0655, 0.0024, -0.0372], [0.0024, 0.9793, -0.1977], [-0.0372, -0.1977, -0.1783]], "total_site_moment_bohr_magnetons": 0.0, "start_made_by": "relaxation in the learned potential PET-OMat", "start_angstrom": {"symbols": ["Ag", "Ag", "Ag", "Ag", "Ag", "Ag", "Ag", "Ag", "Ag", "Ag", "Ag", "Ag", "Ag", "Ag", "Ag", "Ag", "Ag", "Ag", "Ag", "Ag", "Ag", "Ag", "Ag", "Ag", "Ag", "Ag", "Ag", "Ag", "Ag", "Ag", "Ag", "Ag", "Ag", "Ag", "Ag", "Ag", "Ag", "Ag", "Ag", "Ag", "Ag", "Ag", "Ag", "Ag", "Ag", "Ag", "Ag", "Ag", "Ag", "Ag", "Ag", "Ag", "Ag", "Ag", "Ag", "Ag", "Ag", "Zr", "Ag", "Ag", "Ag", "Ag", "Ag", "Ag", "Ag", "Ag", "Ag", "Ag", "Ag", "Ag", "Ag", "Ag", "Ag", "Ag", "Ag", "Ag", "Ag", "Ag", "Ag", "Ag", "Ag", "Ag", "Ag", "Ag", "Ag", "Ag", "Ag", "Ag"], "cell": [[8.2096, 0.0, 0.0], [0.0, 9.178612, 0.0], [-2.086607, -0.99435, 21.018016]], "positions": [[4.074338, 8.333643, 16.62803], [6.144443, 0.966536, 17.167581], [4.095708, 2.738048, 18.273837], [4.095164, 0.030472, 19.241763], [6.141646, 1.836946, 20.083586], [6.140437, -0.915793, 21.038106], [2.06703, 1.908312, 0.958573], [4.11999, 3.715309, 1.80998], [4.120197, 1.005958, 2.782474], [2.065643, 2.778395, 3.822423], [2.066115, 0.012233, 4.414035], [4.080242, 1.895028, 15.305946], [6.153337, 3.651282, 14.015509], [2.047782, 0.888442, 13.402979], [4.090698, 2.664895, 12.371849], [4.090748, -0.049281, 11.411559], [2.048571, 1.766557, 10.517929], [4.103544, 3.577699, 9.635667], [4.101458, 0.886479, 8.672408], [6.155889, 2.667137, 7.654602], [2.049043, -0.0927, 7.031163], [4.109747, 1.746468, 5.734607], [6.141901, 3.734214, 16.629183], [-0.028309, 5.560139, 17.267479], [6.142468, 7.346526, 18.269576], [6.141438, 4.620227, 19.237601], [-0.018105, 6.433703, 20.09878], [-0.018856, 3.67253, 21.033853], [4.12096, 6.498455, 0.957866], [6.173884, 8.30436, 1.81237], [6.171522, 5.591853, 2.779974], [4.119167, 7.367658, 3.816592], [4.116985, 4.60367, 4.415734], [6.148597, 6.554024, 15.32825], [0.066669, 8.186731, 14.017084], [4.090233, 5.449065, 13.402131], [6.150804, 7.220984, 12.397241], [6.153433, 4.527445, 11.397136], [4.11383, 6.352362, 10.517119], [6.152598, 8.172291, 9.654711], [6.154841, 5.474706, 8.672912], [-0.007182, 7.258408, 7.654172], [4.102496, 4.492998, 7.034533], [6.162356, 6.331635, 5.731254], [0.001646, 8.331532, 16.626855], [2.037972, 0.974188, 17.275306], [-0.020252, 2.738762, 18.272594], [-0.02145, 0.030487, 19.240272], [2.035944, 1.837509, 20.102193], [2.035223, -0.916336, 21.03772], [6.175241, 1.909735, 0.958369], [0.015832, 3.713859, 1.808126], [0.014083, 1.00571, 2.783082], [6.169904, 2.777841, 3.825064], [6.170682, 0.01405, 4.418816], [0.005528, 1.895149, 15.306117], [2.043967, 3.654749, 14.015007], [6.151172, 0.828369, 13.434273], [0.002931, 2.662054, 12.371144], [0.004449, -0.049614, 11.410694], [6.152534, 1.752598, 10.550723], [-0.005847, 3.57691, 9.634455], [-0.00249, 0.884953, 8.673413], [2.05062, 2.665946, 7.658652], [6.154423, -0.096919, 7.041672], [0.004639, 1.745168, 5.734403], [2.039172, 3.734027, 16.64695], [4.10599, 5.561459, 17.26576], [2.037449, 7.329019, 18.271957], [2.037592, 4.6217, 19.250418], [4.090422, 6.434526, 20.098565], [4.090245, 3.672299, 21.034083], [0.01601, 6.496188, 0.955461], [2.067209, 8.303761, 1.811656], [2.066514, 5.593567, 2.781439], [0.011667, 7.367113, 3.817992], [0.014358, 4.603442, 4.415552], [2.041603, 6.415811, 15.345394], [4.026969, 8.184492, 14.018375], [0.001586, 5.451615, 13.396971], [2.048005, 7.21448, 12.329015], [2.046876, 4.549204, 11.383973], [-0.017767, 6.353422, 10.516057], [2.049309, 8.161794, 9.618601], [2.049717, 5.477046, 8.666742], [4.109051, 7.258606, 7.655021], [-0.002119, 4.493458, 7.034338], [2.058112, 6.341497, 5.736428]]}, "relaxed_by_dft_angstrom": {"symbols": ["Ag", "Ag", "Ag", "Ag", "Ag", "Ag", "Ag", "Ag", "Ag", "Ag", "Ag", "Ag", "Ag", "Ag", "Ag", "Ag", "Ag", "Ag", "Ag", "Ag", "Ag", "Ag", "Ag", "Ag", "Ag", "Ag", "Ag", "Ag", "Ag", "Ag", "Ag", "Ag", "Ag", "Ag", "Ag", "Ag", "Ag", "Ag", "Ag", "Ag", "Ag", "Ag", "Ag", "Ag", "Ag", "Ag", "Ag", "Ag", "Ag", "Ag", "Ag", "Ag", "Ag", "Ag", "Ag", "Ag", "Ag", "Zr", "Ag", "Ag", "Ag", "Ag", "Ag", "Ag", "Ag", "Ag", "Ag", "Ag", "Ag", "Ag", "Ag", "Ag", "Ag", "Ag", "Ag", "Ag", "Ag", "Ag", "Ag", "Ag", "Ag", "Ag", "Ag", "Ag", "Ag", "Ag", "Ag", "Ag"], "cell": [[8.2096, 0.0, 0.0], [0.0, 9.178612, 0.0], [-2.086607, -0.99435, 21.018016]], "positions": [[4.096734, 8.346248, 16.612488], [6.14246, 0.985377, 17.146235], [4.097416, 2.738608, 18.277705], [4.095171, 0.024756, 19.238483], [6.139818, 1.831752, 20.083819], [6.139649, -0.919394, 21.033521], [2.065781, 1.906082, 0.967184], [4.120075, 3.714123, 1.808223], [4.118658, 1.010629, 2.787082], [2.064917, 2.789832, 3.836028], [2.066408, 0.021161, 4.417379], [4.037355, 1.930172, 15.338606], [6.151846, 3.653832, 14.020011], [2.048888, 0.893287, 13.404537], [4.102732, 2.65012, 12.383759], [4.103081, -0.054763, 11.419467], [2.047601, 1.759306, 10.520718], [4.107888, 3.565947, 9.637489], [4.105913, 0.879564, 8.672599], [6.15561, 2.66564, 7.662581], [2.048099, -0.083754, 7.028466], [4.116098, 1.769439, 5.731347], [6.14242, 3.754701, 16.626307], [-0.02827, 5.565816, 17.2642], [6.141375, 7.347194, 18.265318], [6.140516, 4.619882, 19.241489], [-0.016092, 6.431487, 20.097545], [-0.021495, 3.668831, 21.039277], [4.120291, 6.497822, 0.962483], [6.174076, 8.305124, 1.810595], [6.171713, 5.59844, 2.778647], [4.120332, 7.378498, 3.827078], [4.120204, 4.608616, 4.415849], [6.148603, 6.547186, 15.307512], [0.107658, 8.159211, 14.017059], [4.093737, 5.43928, 13.383416], [6.153113, 7.225806, 12.390555], [6.151851, 4.530879, 11.392441], [4.114149, 6.348427, 10.497688], [6.154301, 8.163566, 9.637158], [6.15444, 5.470008, 8.660533], [-0.005304, 7.261045, 7.628347], [4.103701, 4.49254, 7.029556], [6.162919, 6.340715, 5.720937], [-0.021387, 8.34704, 16.616015], [2.037577, 0.963395, 17.284426], [-0.023789, 2.737078, 18.278954], [-0.022597, 0.024579, 19.24298], [2.03645, 1.830936, 20.103425], [2.035573, -0.920716, 21.038577], [6.175648, 1.903637, 0.962276], [0.016358, 3.71382, 1.809111], [0.015206, 1.008292, 2.782094], [6.171129, 2.788984, 3.824386], [6.170873, 0.025092, 4.416149], [0.047799, 1.929512, 15.336522], [2.047163, 3.659696, 14.018438], [6.148648, 0.795788, 13.558824], [-0.008872, 2.648365, 12.385597], [-0.00811, -0.05575, 11.418802], [6.153365, 1.732682, 10.582005], [-0.010277, 3.567724, 9.639351], [-0.006737, 0.88278, 8.670464], [2.051685, 2.671127, 7.654473], [6.156258, -0.09332, 7.029671], [0.003888, 1.767454, 5.727604], [2.037731, 3.734345, 16.65469], [4.103645, 5.565756, 17.26182], [2.037213, 7.333428, 18.257797], [2.035467, 4.619862, 19.259294], [4.0879, 6.43202, 20.096901], [4.091251, 3.66874, 21.037866], [0.016698, 6.496445, 0.957654], [2.067167, 8.304608, 1.81251], [2.067048, 5.599331, 2.784629], [0.011121, 7.378972, 3.826043], [0.012598, 4.61247, 4.415878], [2.041816, 6.389782, 15.350259], [3.98689, 8.154408, 14.013923], [0.001423, 5.441874, 13.382137], [2.04656, 7.201441, 12.292879], [2.047878, 4.531027, 11.37327], [-0.016654, 6.348023, 10.497498], [2.048564, 8.166615, 9.616314], [2.049654, 5.4793, 8.655956], [4.107221, 7.263535, 7.626114], [-0.005119, 4.48854, 7.028175], [2.059864, 6.349517, 5.726382]]}}, {"cell": "Σ5(210) tilt boundary with one Zr", "site": "in place of one Ag, 0.0 Å from site 6, 12 neighbours at 2.83–3.01 Å and the next at 4.05", "energy_from_the_grain_eV": -0.107, "k_mesh": [4, 4, 2], "energy_eV": -665731.9409942984, "stress_GPa": [[1.0102, 0.0067, -0.036], [0.0067, 0.9664, 0.0932], [-0.036, 0.0932, -0.39]], "total_site_moment_bohr_magnetons": 0.0, "start_made_by": "relaxation in the learned potential PET-OMat", "start_angstrom": {"symbols": ["Ag", "Ag", "Ag", "Ag", "Ag", "Ag", "Ag", "Ag", "Ag", "Ag", "Ag", "Ag", "Ag", "Ag", "Ag", "Ag", "Ag", "Ag", "Ag", "Ag", "Ag", "Ag", "Ag", "Ag", "Ag", "Ag", "Ag", "Ag", "Ag", "Ag", "Ag", "Ag", "Ag", "Ag", "Ag", "Ag", "Ag", "Ag", "Ag", "Ag", "Ag", "Ag", "Ag", "Ag", "Ag", "Ag", "Ag", "Ag", "Ag", "Ag", "Ag", "Ag", "Ag", "Ag", "Ag", "Ag", "Ag", "Ag", "Ag", "Ag", "Ag", "Ag", "Ag", "Ag", "Ag", "Ag", "Ag", "Ag", "Ag", "Ag", "Ag", "Ag", "Ag", "Zr", "Ag", "Ag", "Ag", "Ag", "Ag", "Ag", "Ag", "Ag", "Ag", "Ag", "Ag", "Ag", "Ag", "Ag"], "cell": [[8.2096, 0.0, 0.0], [0.0, 9.178612, 0.0], [-2.086607, -0.99435, 21.018016]], "positions": [[4.08613, 8.253721, 16.625899], [6.146258, 0.899081, 17.235034], [4.086614, 2.680415, 18.260038], [4.085611, -0.008544, 19.210869], [6.140748, 1.790515, 20.090561], [6.118105, -0.960977, 21.016189], [2.06587, 1.889244, 0.947221], [4.130618, 3.676276, 1.814285], [4.117932, 0.979393, 2.790572], [2.063108, 2.735832, 3.822795], [2.065072, -0.001039, 4.474065], [4.095472, 1.884141, 15.320163], [6.153055, 3.696011, 14.011258], [2.046647, 0.932379, 13.403103], [4.102054, 2.707106, 12.379788], [4.105995, 0.014254, 11.408343], [2.051711, 1.822062, 10.529189], [4.103087, 3.63096, 9.64734], [4.112734, 0.937546, 8.683775], [6.159259, 2.715463, 7.658498], [2.053591, -0.054558, 7.094448], [4.121037, 1.766763, 5.743522], [6.137669, 3.659512, 16.62891], [-0.01682, 5.483737, 17.201979], [6.13341, 7.266943, 18.256055], [6.133259, 4.561959, 19.225549], [-0.019691, 6.377245, 20.054926], [-0.019721, 3.64472, 21.024177], [4.138767, 6.438081, 0.935751], [6.171459, 8.264623, 1.811498], [6.170624, 5.557995, 2.789045], [4.106637, 7.345477, 3.801958], [4.108787, 4.583426, 4.422852], [6.143377, 6.482466, 15.317615], [-0.004246, 8.28713, 14.012123], [4.102997, 5.520674, 13.406438], [6.155147, 7.296002, 12.383095], [6.155154, 4.600887, 11.409677], [4.108238, 6.408066, 10.535508], [6.157952, 8.218619, 9.652544], [6.157453, 5.518099, 8.678617], [-0.001975, 7.29837, 7.669094], [4.097377, 4.53676, 7.042073], [6.163539, 6.342375, 5.744981], [-0.016937, 8.253846, 16.633701], [2.02873, 0.900071, 17.233352], [-0.017719, 2.684866, 18.269253], [-0.019419, -0.024138, 19.23873], [2.029808, 1.789524, 20.089399], [2.051093, -0.960468, 21.018087], [6.170877, 1.863479, 0.955262], [0.001028, 3.676642, 1.815288], [0.011708, 0.979256, 2.791167], [6.168929, 2.770849, 3.837772], [6.168452, -0.010188, 4.421843], [-0.010913, 1.892715, 15.315657], [2.05115, 3.698807, 14.008592], [6.155199, 0.932684, 13.39978], [-0.001695, 2.710358, 12.378111], [-0.003201, 0.014727, 11.409723], [6.156688, 1.823907, 10.531341], [0.002037, 3.631983, 9.648036], [-0.006552, 0.938081, 8.682847], [2.054111, 2.706816, 7.650358], [6.157728, -0.054525, 7.043712], [-0.001993, 1.767295, 5.743835], [2.035659, 3.65919, 16.627182], [4.086509, 5.488904, 17.229595], [2.040085, 7.267624, 18.258278], [2.038099, 4.561475, 19.223903], [4.085905, 6.374236, 20.080955], [4.084371, 3.595686, 21.015778], [-0.006561, 6.437329, 0.935756], [2.065562, 8.269477, 1.807256], [2.06536, 5.533356, 2.773073], [0.021645, 7.345863, 3.801936], [0.020486, 4.58424, 4.423214], [2.044928, 6.480899, 15.317059], [4.102747, 8.290402, 14.009242], [-0.005992, 5.520101, 13.408104], [2.049771, 7.290727, 12.390367], [2.052145, 4.602549, 11.404121], [-0.003904, 6.407246, 10.536152], [2.051411, 8.210894, 9.678569], [2.053172, 5.528329, 8.67573], [4.109652, 7.298478, 7.669749], [0.008795, 4.536751, 7.042063], [2.059176, 6.371742, 5.734496]]}, "relaxed_by_dft_angstrom": {"symbols": ["Ag", "Ag", "Ag", "Ag", "Ag", "Ag", "Ag", "Ag", "Ag", "Ag", "Ag", "Ag", "Ag", "Ag", "Ag", "Ag", "Ag", "Ag", "Ag", "Ag", "Ag", "Ag", "Ag", "Ag", "Ag", "Ag", "Ag", "Ag", "Ag", "Ag", "Ag", "Ag", "Ag", "Ag", "Ag", "Ag", "Ag", "Ag", "Ag", "Ag", "Ag", "Ag", "Ag", "Ag", "Ag", "Ag", "Ag", "Ag", "Ag", "Ag", "Ag", "Ag", "Ag", "Ag", "Ag", "Ag", "Ag", "Ag", "Ag", "Ag", "Ag", "Ag", "Ag", "Ag", "Ag", "Ag", "Ag", "Ag", "Ag", "Ag", "Ag", "Ag", "Ag", "Zr", "Ag", "Ag", "Ag", "Ag", "Ag", "Ag", "Ag", "Ag", "Ag", "Ag", "Ag", "Ag", "Ag", "Ag"], "cell": [[8.2096, 0.0, 0.0], [0.0, 9.178612, 0.0], [-2.086607, -0.99435, 21.018016]], "positions": [[4.090167, 8.247166, 16.621233], [6.146544, 0.893652, 17.215423], [4.085767, 2.677676, 18.251065], [4.085113, -0.008815, 19.206998], [6.141397, 1.790095, 20.084369], [6.116674, -0.956076, 21.015374], [2.067259, 1.896844, 0.94206], [4.134945, 3.674834, 1.814381], [4.119758, 0.984443, 2.802215], [2.066039, 2.745122, 3.827665], [2.060944, 0.001559, 4.486735], [4.094333, 1.876229, 15.314867], [6.154699, 3.691024, 14.013955], [2.047575, 0.927785, 13.406787], [4.102324, 2.707084, 12.383679], [4.104766, 0.015732, 11.410607], [2.051119, 1.822218, 10.529743], [4.099477, 3.631274, 9.651741], [4.111439, 0.937687, 8.687356], [6.1577, 2.716648, 7.666782], [2.053898, -0.053759, 7.098514], [4.123495, 1.775174, 5.751102], [6.143371, 3.651079, 16.625067], [-0.016388, 5.477963, 17.188608], [6.132651, 7.26474, 18.250542], [6.132253, 4.563242, 19.221509], [-0.017108, 6.382227, 20.046849], [-0.020417, 3.653952, 21.025566], [4.141355, 6.43628, 0.935976], [6.170688, 8.26462, 1.813638], [6.17063, 5.559646, 2.793367], [4.111098, 7.35145, 3.818858], [4.106878, 4.591485, 4.426317], [6.145984, 6.473716, 15.313261], [-0.000622, 8.282491, 14.012467], [4.103608, 5.514715, 13.417346], [6.155257, 7.295196, 12.386164], [6.154856, 4.601443, 11.408495], [4.106945, 6.40744, 10.541488], [6.156925, 8.218153, 9.659679], [6.156755, 5.517437, 8.681193], [-0.004461, 7.303605, 7.66703], [4.103074, 4.535771, 7.041886], [6.162129, 6.355833, 5.74913], [-0.020629, 8.250155, 16.627306], [2.029037, 0.892051, 17.208376], [-0.016625, 2.682458, 18.267918], [-0.017458, -0.027401, 19.233689], [2.029641, 1.789656, 20.081555], [2.053019, -0.956711, 21.016416], [6.169905, 1.862302, 0.953043], [-0.003104, 3.67593, 1.815036], [0.011618, 0.986899, 2.798128], [6.1688, 2.777858, 3.853501], [6.173001, -0.007344, 4.427834], [-0.010275, 1.883915, 15.308639], [2.050106, 3.697066, 14.008331], [6.155623, 0.92422, 13.40723], [-0.001852, 2.711373, 12.379921], [-0.0031, 0.016669, 11.409629], [6.156986, 1.823623, 10.534657], [0.004354, 3.631033, 9.650509], [-0.006685, 0.936296, 8.685179], [2.053287, 2.711916, 7.639721], [6.155534, -0.050672, 7.045932], [-0.005084, 1.776234, 5.749998], [2.031392, 3.652054, 16.620183], [4.088544, 5.477962, 17.211861], [2.04085, 7.265768, 18.244416], [2.03961, 4.561956, 19.22063], [4.083657, 6.376946, 20.074417], [4.084319, 3.596271, 21.011684], [-0.010095, 6.436595, 0.93311], [2.065072, 8.274374, 1.810257], [2.064679, 5.529718, 2.775105], [0.017545, 7.348141, 3.815042], [0.023244, 4.589447, 4.428438], [2.044253, 6.467784, 15.313174], [4.100318, 8.285649, 14.010872], [-0.005782, 5.51493, 13.411156], [2.049733, 7.289128, 12.389531], [2.051371, 4.606213, 11.399894], [-0.004665, 6.409473, 10.535197], [2.052178, 8.209028, 9.683419], [2.052696, 5.530523, 8.67099], [4.110497, 7.301283, 7.672314], [0.002197, 4.537952, 7.043027], [2.059627, 6.376493, 5.745492]]}}, {"cell": "clean Σ9(221) tilt boundary", "dft_version": "0.2.0", "k_mesh": [4, 4, 2], "energy_eV": -729973.9654584253, "stress_GPa": [[0.9094, 0.0, -0.0], [0.0, -0.1898, 0.0012], [-0.0, 0.0012, -0.1653]], "total_site_moment_bohr_magnetons": 0.0, "start_made_by": "relaxation in the learned potential PET-OMat", "start_angstrom": {"symbols": ["Ag", "Ag", "Ag", "Ag", "Ag", "Ag", "Ag", "Ag", "Ag", "Ag", "Ag", "Ag", "Ag", "Ag", "Ag", "Ag", "Ag", "Ag", "Ag", "Ag", "Ag", "Ag", "Ag", "Ag", "Ag", "Ag", "Ag", "Ag", "Ag", "Ag", "Ag", "Ag", "Ag", "Ag", "Ag", "Ag", "Ag", "Ag", "Ag", "Ag", "Ag", "Ag", "Ag", "Ag", "Ag", "Ag", "Ag", "Ag", "Ag", "Ag", "Ag", "Ag", "Ag", "Ag", "Ag", "Ag", "Ag", "Ag", "Ag", "Ag", "Ag", "Ag", "Ag", "Ag", "Ag", "Ag", "Ag", "Ag", "Ag", "Ag", "Ag", "Ag", "Ag", "Ag", "Ag", "Ag", "Ag", "Ag", "Ag", "Ag", "Ag", "Ag", "Ag", "Ag", "Ag", "Ag", "Ag", "Ag", "Ag", "Ag", "Ag", "Ag", "Ag", "Ag", "Ag", "Ag"], "cell": [[8.707596, 0.0, -0.0], [-0.0, 8.707596, -0.0], [0.0, -0.87076, 22.539511]], "positions": [[0.721107, 5.164327, 16.982692], [2.172373, 0.85327, 18.207372], [0.721107, 3.188183, 18.85959], [2.172373, 5.669962, 19.395938], [0.721107, -0.659623, 20.12996], [2.172373, 1.745143, 20.911504], [0.721107, 4.210205, 21.51801], [2.172373, 6.636723, 22.15543], [0.721107, 1.18628, 0.41057], [2.172373, 3.612797, 1.04799], [0.721107, 6.07786, 1.654497], [2.172373, 8.482626, 2.43604], [0.721107, 2.153041, 3.170062], [2.172373, 4.634819, 3.706411], [0.721107, 6.969732, 4.358628], [2.172373, 2.658675, 5.583309], [2.172373, 7.520952, 16.382705], [0.721107, 1.277627, 15.784224], [2.172373, 3.648886, 15.05628], [0.721107, 6.07953, 14.312937], [2.172373, -0.187838, 13.683051], [0.721107, 2.218915, 13.018023], [2.172373, 4.634779, 12.289835], [0.721107, 7.057175, 11.613167], [2.172373, 0.765828, 10.952833], [0.721107, 3.188224, 10.276165], [2.172373, 5.604088, 9.547977], [0.721107, 8.010841, 8.882949], [2.172373, 1.743473, 8.253064], [0.721107, 4.174116, 7.50972], [2.172373, 6.545376, 6.781776], [0.721107, 0.302051, 6.183296], [3.623639, 5.164327, 16.982692], [5.074905, 0.85327, 18.207372], [3.623639, 3.188183, 18.85959], [5.074905, 5.669962, 19.395938], [3.623639, -0.659623, 20.12996], [5.074905, 1.745143, 20.911504], [3.623639, 4.210205, 21.51801], [5.074905, 6.636723, 22.15543], [3.623639, 1.18628, 0.41057], [5.074905, 3.612797, 1.04799], [3.623639, 6.07786, 1.654497], [5.074905, 8.482626, 2.43604], [3.623639, 2.153041, 3.170062], [5.074905, 4.634819, 3.706411], [3.623639, 6.969732, 4.358628], [5.074905, 2.658675, 5.583309], [5.074905, 7.520952, 16.382705], [3.623639, 1.277627, 15.784224], [5.074905, 3.648886, 15.05628], [3.623639, 6.07953, 14.312937], [5.074905, -0.187838, 13.683051], [3.623639, 2.218915, 13.018023], [5.074905, 4.634779, 12.289835], [3.623639, 7.057175, 11.613167], [5.074905, 0.765828, 10.952833], [3.623639, 3.188224, 10.276165], [5.074905, 5.604088, 9.547977], [3.623639, 8.010841, 8.882949], [5.074905, 1.743473, 8.253064], [3.623639, 4.174116, 7.50972], [5.074905, 6.545376, 6.781776], [3.623639, 0.302051, 6.183296], [6.526171, 5.164327, 16.982692], [7.977437, 0.85327, 18.207372], [6.526171, 3.188183, 18.85959], [7.977437, 5.669962, 19.395938], [6.526171, -0.659623, 20.12996], [7.977437, 1.745143, 20.911504], [6.526171, 4.210205, 21.51801], [7.977437, 6.636723, 22.15543], [6.526171, 1.18628, 0.41057], [7.977437, 3.612797, 1.04799], [6.526171, 6.07786, 1.654497], [7.977437, 8.482626, 2.43604], [6.526171, 2.153041, 3.170062], [7.977437, 4.634819, 3.706411], [6.526171, 6.969732, 4.358628], [7.977437, 2.658675, 5.583309], [7.977437, 7.520952, 16.382705], [6.526171, 1.277627, 15.784224], [7.977437, 3.648886, 15.05628], [6.526171, 6.07953, 14.312937], [7.977437, -0.187838, 13.683051], [6.526171, 2.218915, 13.018023], [7.977437, 4.634779, 12.289835], [6.526171, 7.057175, 11.613167], [7.977437, 0.765828, 10.952833], [6.526171, 3.188224, 10.276165], [7.977437, 5.604088, 9.547977], [6.526171, 8.010841, 8.882949], [7.977437, 1.743473, 8.253064], [6.526171, 4.174116, 7.50972], [7.977437, 6.545376, 6.781776], [6.526171, 0.302051, 6.183296]]}, "relaxed_by_dft_angstrom": {"symbols": ["Ag", "Ag", "Ag", "Ag", "Ag", "Ag", "Ag", "Ag", "Ag", "Ag", "Ag", "Ag", "Ag", "Ag", "Ag", "Ag", "Ag", "Ag", "Ag", "Ag", "Ag", "Ag", "Ag", "Ag", "Ag", "Ag", "Ag", "Ag", "Ag", "Ag", "Ag", "Ag", "Ag", "Ag", "Ag", "Ag", "Ag", "Ag", "Ag", "Ag", "Ag", "Ag", "Ag", "Ag", "Ag", "Ag", "Ag", "Ag", "Ag", "Ag", "Ag", "Ag", "Ag", "Ag", "Ag", "Ag", "Ag", "Ag", "Ag", "Ag", "Ag", "Ag", "Ag", "Ag", "Ag", "Ag", "Ag", "Ag", "Ag", "Ag", "Ag", "Ag", "Ag", "Ag", "Ag", "Ag", "Ag", "Ag", "Ag", "Ag", "Ag", "Ag", "Ag", "Ag", "Ag", "Ag", "Ag", "Ag", "Ag", "Ag", "Ag", "Ag", "Ag", "Ag", "Ag", "Ag"], "cell": [[8.707596, 0.0, 0.0], [0.0, 8.707596, 0.0], [0.0, -0.87076, 22.539511]], "positions": [[0.721107, 5.164327, 16.982692], [2.172373, 0.85327, 18.207372], [0.721107, 3.188183, 18.85959], [2.172373, 5.669962, 19.395938], [0.721107, -0.659623, 20.12996], [2.172373, 1.745143, 20.911504], [0.721107, 4.210205, 21.51801], [2.172373, 6.636723, 22.15543], [0.721107, 1.18628, 0.41057], [2.172373, 3.612797, 1.04799], [0.721107, 6.07786, 1.654497], [2.172373, 8.482626, 2.43604], [0.721107, 2.153041, 3.170062], [2.172373, 4.634819, 3.706411], [0.721107, 6.969732, 4.358628], [2.172373, 2.658675, 5.583309], [2.172373, 7.520952, 16.382705], [0.721107, 1.277627, 15.784224], [2.172373, 3.648886, 15.05628], [0.721107, 6.07953, 14.312937], [2.172373, -0.187838, 13.683051], [0.721107, 2.218915, 13.018023], [2.172373, 4.634779, 12.289835], [0.721107, 7.057175, 11.613167], [2.172373, 0.765828, 10.952833], [0.721107, 3.188224, 10.276165], [2.172373, 5.604088, 9.547977], [0.721107, 8.010841, 8.882949], [2.172373, 1.743473, 8.253064], [0.721107, 4.174116, 7.50972], [2.172373, 6.545376, 6.781776], [0.721107, 0.302051, 6.183296], [3.623639, 5.164327, 16.982692], [5.074905, 0.85327, 18.207372], [3.623639, 3.188183, 18.85959], [5.074905, 5.669962, 19.395938], [3.623639, -0.659623, 20.12996], [5.074905, 1.745143, 20.911504], [3.623639, 4.210205, 21.51801], [5.074905, 6.636723, 22.15543], [3.623639, 1.18628, 0.41057], [5.074905, 3.612797, 1.04799], [3.623639, 6.07786, 1.654497], [5.074905, 8.482626, 2.43604], [3.623639, 2.153041, 3.170062], [5.074905, 4.634819, 3.706411], [3.623639, 6.969732, 4.358628], [5.074905, 2.658675, 5.583309], [5.074905, 7.520952, 16.382705], [3.623639, 1.277627, 15.784224], [5.074905, 3.648886, 15.05628], [3.623639, 6.07953, 14.312937], [5.074905, -0.187838, 13.683051], [3.623639, 2.218915, 13.018023], [5.074905, 4.634779, 12.289835], [3.623639, 7.057175, 11.613167], [5.074905, 0.765828, 10.952833], [3.623639, 3.188224, 10.276165], [5.074905, 5.604088, 9.547977], [3.623639, 8.010841, 8.882949], [5.074905, 1.743473, 8.253064], [3.623639, 4.174116, 7.50972], [5.074905, 6.545376, 6.781776], [3.623639, 0.302051, 6.183296], [6.526171, 5.164327, 16.982692], [7.977437, 0.85327, 18.207372], [6.526171, 3.188183, 18.85959], [7.977437, 5.669962, 19.395938], [6.526171, -0.659623, 20.12996], [7.977437, 1.745143, 20.911504], [6.526171, 4.210205, 21.51801], [7.977437, 6.636723, 22.15543], [6.526171, 1.18628, 0.41057], [7.977437, 3.612797, 1.04799], [6.526171, 6.07786, 1.654497], [7.977437, 8.482626, 2.43604], [6.526171, 2.153041, 3.170062], [7.977437, 4.634819, 3.706411], [6.526171, 6.969732, 4.358628], [7.977437, 2.658675, 5.583309], [7.977437, 7.520952, 16.382705], [6.526171, 1.277627, 15.784224], [7.977437, 3.648886, 15.05628], [6.526171, 6.07953, 14.312937], [7.977437, -0.187838, 13.683051], [6.526171, 2.218915, 13.018023], [7.977437, 4.634779, 12.289835], [6.526171, 7.057175, 11.613167], [7.977437, 0.765828, 10.952833], [6.526171, 3.188224, 10.276165], [7.977437, 5.604088, 9.547977], [6.526171, 8.010841, 8.882949], [7.977437, 1.743473, 8.253064], [6.526171, 4.174116, 7.50972], [7.977437, 6.545376, 6.781776], [6.526171, 0.302051, 6.183296]]}}, {"cell": "Σ9(221) tilt boundary with one Zr", "site": "in place of one Ag, 0.1 Å from site 10, with like sites only 2.90 Å apart, 12 neighbours at 2.88–2.98 Å and the next at 4.02", "energy_from_the_grain_eV": 0.012, "k_mesh": [4, 4, 2], "energy_eV": -726564.5533536136, "stress_GPa": [[0.563, -0.0, -0.0], [-0.0, -0.3943, -0.0428], [-0.0, -0.0428, -0.2851]], "total_site_moment_bohr_magnetons": 0.0, "start_made_by": "relaxation in the learned potential PET-OMat", "start_angstrom": {"symbols": ["Ag", "Ag", "Ag", "Ag", "Ag", "Ag", "Ag", "Ag", "Ag", "Ag", "Ag", "Ag", "Ag", "Ag", "Ag", "Ag", "Ag", "Ag", "Ag", "Ag", "Ag", "Ag", "Ag", "Ag", "Ag", "Ag", "Ag", "Ag", "Ag", "Ag", "Ag", "Ag", "Ag", "Ag", "Ag", "Ag", "Ag", "Ag", "Ag", "Ag", "Ag", "Ag", "Ag", "Ag", "Ag", "Ag", "Ag", "Ag", "Ag", "Ag", "Ag", "Ag", "Ag", "Ag", "Ag", "Ag", "Ag", "Ag", "Ag", "Ag", "Ag", "Ag", "Ag", "Ag", "Ag", "Ag", "Ag", "Ag", "Ag", "Ag", "Ag", "Ag", "Ag", "Zr", "Ag", "Ag", "Ag", "Ag", "Ag", "Ag", "Ag", "Ag", "Ag", "Ag", "Ag", "Ag", "Ag", "Ag", "Ag", "Ag", "Ag", "Ag", "Ag", "Ag", "Ag", "Ag"], "cell": [[8.707596, 0.0, 0.0], [0.0, 8.707596, 0.0], [0.0, -0.87076, 22.539511]], "positions": [[0.721468, 5.153603, 16.980678], [2.174131, 0.855601, 18.209349], [0.721984, 3.186787, 18.85887], [2.175688, 5.682188, 19.379605], [0.721657, -0.6631, 20.126269], [2.166795, 1.747111, 20.914357], [0.721251, 4.212155, 21.518744], [2.181922, 6.623386, 22.147687], [0.729628, 1.175228, 0.40437], [2.1797, 3.614874, 1.055358], [0.729396, 6.099356, 1.671265], [2.185809, 8.503967, 2.435506], [0.727315, 2.140191, 3.209092], [2.167567, 4.646714, 3.713495], [0.729406, 7.011252, 4.36231], [2.183701, 2.68367, 5.608913], [2.174794, 7.515271, 16.39054], [0.725029, 1.271897, 15.781598], [2.17333, 3.643606, 15.053314], [0.723916, 6.075928, 14.316056], [2.174153, -0.189586, 13.687429], [0.72248, 2.218113, 13.017594], [2.174354, 4.636423, 12.292661], [0.721866, 7.060135, 11.620701], [2.173164, 0.767316, 10.956422], [0.721683, 3.194569, 10.281226], [2.171949, 5.613707, 9.556099], [0.721329, 8.013056, 8.890625], [2.172089, 1.749461, 8.263389], [0.719346, 4.186441, 7.517177], [2.17417, 6.550915, 6.78053], [0.72851, 0.314135, 6.199535], [3.624583, 5.153622, 16.974338], [5.075035, 0.855601, 18.209349], [3.624583, 3.189812, 18.863846], [5.073478, 5.682188, 19.379605], [3.624583, -0.651931, 20.137414], [5.082371, 1.747111, 20.914357], [3.624583, 4.204785, 21.507631], [5.067244, 6.623386, 22.147687], [3.624583, 1.182894, 0.403123], [5.069466, 3.614874, 1.055358], [3.624583, 6.089993, 1.660025], [5.063357, 8.503967, 2.435506], [3.624583, 2.171702, 3.193162], [5.081599, 4.646714, 3.713495], [3.624583, 6.981768, 4.358406], [5.065465, 2.68367, 5.608913], [5.074372, 7.515271, 16.39054], [3.624583, 1.272965, 15.784734], [5.075836, 3.643606, 15.053314], [3.624583, 6.07825, 14.314174], [5.075013, -0.189586, 13.687429], [3.624583, 2.217981, 13.01773], [5.074812, 4.636423, 12.292661], [3.624583, 7.061354, 11.615556], [5.076002, 0.767316, 10.956422], [3.624583, 3.192383, 10.28028], [5.077217, 5.613707, 9.556099], [3.624583, 8.01764, 8.878261], [5.077077, 1.749461, 8.263389], [3.624583, 4.190733, 7.532262], [5.074996, 6.550915, 6.78053], [3.624583, 0.317091, 6.176524], [6.527698, 5.153603, 16.980678], [7.978381, 0.847648, 18.192576], [6.527182, 3.186787, 18.85887], [7.978381, 5.674334, 19.387595], [6.527509, -0.6631, 20.126269], [7.978381, 1.742066, 20.906198], [6.527915, 4.212155, 21.518744], [7.978381, 6.626911, 22.155835], [6.519538, 1.175228, 0.40437], [7.978381, 3.613993, 1.113668], [6.51977, 6.099356, 1.671265], [7.978381, 8.501912, 2.43463], [6.521851, 2.140191, 3.209092], [7.978381, 4.670771, 3.786892], [6.51976, 7.011252, 4.36231], [7.978381, 2.655931, 5.602302], [7.978381, 7.510462, 16.375196], [6.524137, 1.271897, 15.781598], [7.978381, 3.643162, 15.053616], [6.52525, 6.075928, 14.316056], [7.978381, -0.187668, 13.684869], [6.526686, 2.218113, 13.017594], [7.978381, 4.636571, 12.293645], [6.5273, 7.060135, 11.620701], [7.978381, 0.769542, 10.955401], [6.527483, 3.194569, 10.281226], [7.978381, 5.610941, 9.555033], [6.527837, 8.013056, 8.890625], [7.978381, 1.749183, 8.262053], [6.52982, 4.186441, 7.517177], [7.978381, 6.552644, 6.778297], [6.520656, 0.314135, 6.199535]]}, "relaxed_by_dft_angstrom": {"symbols": ["Ag", "Ag", "Ag", "Ag", "Ag", "Ag", "Ag", "Ag", "Ag", "Ag", "Ag", "Ag", "Ag", "Ag", "Ag", "Ag", "Ag", "Ag", "Ag", "Ag", "Ag", "Ag", "Ag", "Ag", "Ag", "Ag", "Ag", "Ag", "Ag", "Ag", "Ag", "Ag", "Ag", "Ag", "Ag", "Ag", "Ag", "Ag", "Ag", "Ag", "Ag", "Ag", "Ag", "Ag", "Ag", "Ag", "Ag", "Ag", "Ag", "Ag", "Ag", "Ag", "Ag", "Ag", "Ag", "Ag", "Ag", "Ag", "Ag", "Ag", "Ag", "Ag", "Ag", "Ag", "Ag", "Ag", "Ag", "Ag", "Ag", "Ag", "Ag", "Ag", "Ag", "Zr", "Ag", "Ag", "Ag", "Ag", "Ag", "Ag", "Ag", "Ag", "Ag", "Ag", "Ag", "Ag", "Ag", "Ag", "Ag", "Ag", "Ag", "Ag", "Ag", "Ag", "Ag", "Ag"], "cell": [[8.707596, 0.0, 0.0], [0.0, 8.707596, 0.0], [0.0, -0.87076, 22.539511]], "positions": [[0.721147, 5.153055, 16.980445], [2.178047, 0.85858, 18.210293], [0.722491, 3.188232, 18.852675], [2.175231, 5.692466, 19.375087], [0.718731, -0.667124, 20.114981], [2.169243, 1.748131, 20.909008], [0.722415, 4.213964, 21.513949], [2.179076, 6.625777, 22.146281], [0.734242, 1.173137, 0.399642], [2.183908, 3.611071, 1.055881], [0.7313, 6.100094, 1.67122], [2.184325, 8.504824, 2.443344], [0.7277, 2.123676, 3.224876], [2.166127, 4.644014, 3.713066], [0.729529, 7.00663, 4.359419], [2.18369, 2.688663, 5.608625], [2.175456, 7.51855, 16.405385], [0.72412, 1.273799, 15.786518], [2.174592, 3.639006, 15.06618], [0.726877, 6.078717, 14.323575], [2.175063, -0.187544, 13.691419], [0.725096, 2.219224, 13.019901], [2.175431, 4.632835, 12.298532], [0.720986, 7.060379, 11.626468], [2.173113, 0.766118, 10.951829], [0.721123, 3.195427, 10.279829], [2.171269, 5.613771, 9.562123], [0.720089, 8.011397, 8.887172], [2.171498, 1.745784, 8.257231], [0.720946, 4.192793, 7.51434], [2.174221, 6.54975, 6.776423], [0.727794, 0.315298, 6.186715], [3.624583, 5.161135, 16.972254], [5.071119, 0.85858, 18.210293], [3.624583, 3.196668, 18.846186], [5.073935, 5.692466, 19.375087], [3.624583, -0.658997, 20.124488], [5.079923, 1.748131, 20.909008], [3.624583, 4.204524, 21.499489], [5.07009, 6.625777, 22.146281], [3.624583, 1.179881, 0.398619], [5.065258, 3.611071, 1.055881], [3.624583, 6.08929, 1.654673], [5.064841, 8.504824, 2.443344], [3.624583, 2.163626, 3.196413], [5.083039, 4.644014, 3.713066], [3.624583, 6.974599, 4.354847], [5.065476, 2.688663, 5.608625], [5.07371, 7.51855, 16.405385], [3.624583, 1.278755, 15.786865], [5.074574, 3.639006, 15.06618], [3.624583, 6.083525, 14.314897], [5.074103, -0.187544, 13.691419], [3.624583, 2.22002, 13.011919], [5.073735, 4.632835, 12.298532], [3.624583, 7.063142, 11.615157], [5.076053, 0.766118, 10.951829], [3.624583, 3.193673, 10.269494], [5.077897, 5.613771, 9.562123], [3.624583, 8.016148, 8.867366], [5.077668, 1.745784, 8.257231], [3.624583, 4.199621, 7.522464], [5.074945, 6.54975, 6.776423], [3.624583, 0.318743, 6.156243], [6.528019, 5.153055, 16.980445], [7.978381, 0.849705, 18.195169], [6.526675, 3.188232, 18.852675], [7.978381, 5.673638, 19.384705], [6.530435, -0.667124, 20.114981], [7.978381, 1.74363, 20.901667], [6.526751, 4.213964, 21.513949], [7.978381, 6.631754, 22.156847], [6.514924, 1.173137, 0.399642], [7.978381, 3.607004, 1.122918], [6.517866, 6.100094, 1.67122], [7.978381, 8.505161, 2.43476], [6.521466, 2.123676, 3.224876], [7.978381, 4.669004, 3.804963], [6.519637, 7.00663, 4.359419], [7.978381, 2.662847, 5.614157], [7.978381, 7.511479, 16.386512], [6.525046, 1.273799, 15.786518], [7.978381, 3.63556, 15.066214], [6.522289, 6.078717, 14.323575], [7.978381, -0.186304, 13.690137], [6.52407, 2.219224, 13.019901], [7.978381, 4.636501, 12.307047], [6.52818, 7.060379, 11.626468], [7.978381, 0.771981, 10.958504], [6.528043, 3.195427, 10.279829], [7.978381, 5.609486, 9.561451], [6.529077, 8.011397, 8.887172], [7.978381, 1.743934, 8.26342], [6.52822, 4.192793, 7.51434], [7.978381, 6.547463, 6.772092], [6.521372, 0.315298, 6.186715]]}}, {"cell": "Σ9(221) tilt boundary with one Zr", "site": "in place of one Ag, 0.3 Å from site 3, with like sites only 2.90 Å apart, 11 neighbours at 2.77–3.14 Å and the next at 3.68", "energy_from_the_grain_eV": 0.045, "k_mesh": [4, 4, 2], "energy_eV": -726564.5213754409, "stress_GPa": [[0.6457, -0.0, -0.0], [-0.0, -0.3911, -0.0867], [-0.0, -0.0867, -0.2071]], "total_site_moment_bohr_magnetons": 0.0, "start_made_by": "relaxation in the learned potential PET-OMat", "start_angstrom": {"symbols": ["Ag", "Ag", "Ag", "Ag", "Ag", "Ag", "Ag", "Ag", "Ag", "Ag", "Ag", "Ag", "Ag", "Ag", "Ag", "Ag", "Ag", "Ag", "Ag", "Ag", "Ag", "Ag", "Ag", "Ag", "Ag", "Ag", "Ag", "Ag", "Ag", "Ag", "Ag", "Ag", "Ag", "Ag", "Ag", "Ag", "Ag", "Ag", "Ag", "Ag", "Ag", "Ag", "Ag", "Ag", "Ag", "Ag", "Ag", "Ag", "Ag", "Ag", "Ag", "Ag", "Ag", "Ag", "Ag", "Ag", "Ag", "Ag", "Ag", "Ag", "Ag", "Ag", "Ag", "Zr", "Ag", "Ag", "Ag", "Ag", "Ag", "Ag", "Ag", "Ag", "Ag", "Ag", "Ag", "Ag", "Ag", "Ag", "Ag", "Ag", "Ag", "Ag", "Ag", "Ag", "Ag", "Ag", "Ag", "Ag", "Ag", "Ag", "Ag", "Ag", "Ag", "Ag", "Ag", "Ag"], "cell": [[8.707596, 0.0, 0.0], [0.0, 8.707596, 0.0], [0.0, -0.87076, 22.539511]], "positions": [[0.722804, 5.160121, 16.988862], [2.173168, 0.834291, 18.217163], [0.722644, 3.173411, 18.864036], [2.172101, 5.654318, 19.399873], [0.720318, -0.678677, 20.140855], [2.173192, 1.711889, 20.916067], [0.717573, 4.187397, 21.518666], [2.172328, 6.62077, 22.16299], [0.727091, 1.145361, 0.447547], [2.173917, 3.56828, 1.018627], [0.717422, 6.066117, 1.64324], [2.19522, 8.450219, 2.51172], [0.713338, 2.086094, 3.223344], [2.145842, 4.578068, 3.599535], [0.732176, 6.924765, 4.385409], [2.129208, 2.789288, 5.61659], [2.173589, 7.521616, 16.379555], [0.722926, 1.28912, 15.799136], [2.174271, 3.660028, 15.052789], [0.723118, 6.095587, 14.320612], [2.174059, -0.162379, 13.68901], [0.722616, 2.237706, 13.022221], [2.174343, 4.662925, 12.291676], [0.724373, 7.097223, 11.627506], [2.174265, 0.795669, 10.946317], [0.722552, 3.219771, 10.294029], [2.178335, 5.659021, 9.572645], [0.724757, 8.053483, 8.873689], [2.179371, 1.764362, 8.222454], [0.707903, 4.224034, 7.58089], [2.174853, 6.595627, 6.798873], [0.715788, 0.347046, 6.134013], [3.624583, 5.163294, 16.987904], [5.075998, 0.834291, 18.217163], [3.624583, 3.169309, 18.851771], [5.077065, 5.654318, 19.399873], [3.624583, -0.682499, 20.139184], [5.075974, 1.711889, 20.916067], [3.624583, 4.189558, 21.496217], [5.076839, 6.62077, 22.16299], [3.624583, 1.151708, 0.448218], [5.075249, 3.56828, 1.018627], [3.624583, 6.045625, 1.614741], [5.053946, 8.450219, 2.51172], [3.624583, 2.097595, 3.2713], [5.103324, 4.578068, 3.599535], [3.624583, 6.796303, 4.354782], [5.119958, 2.789288, 5.61659], [5.075577, 7.521616, 16.379555], [3.624583, 1.289923, 15.793489], [5.074895, 3.660028, 15.052789], [3.624583, 6.093611, 14.317845], [5.075107, -0.162379, 13.68901], [3.624583, 2.240792, 13.011211], [5.074823, 4.662925, 12.291676], [3.624583, 7.097956, 11.623737], [5.074901, 0.795669, 10.946317], [3.624583, 3.219887, 10.272002], [5.070831, 5.659021, 9.572645], [3.624583, 8.072426, 8.830673], [5.069795, 1.764362, 8.222454], [3.624583, 4.229537, 7.542854], [5.074313, 6.595627, 6.798873], [3.624583, 0.376544, 5.938674], [6.526362, 5.160121, 16.988862], [7.978381, 0.841637, 18.220373], [6.526522, 3.173411, 18.864036], [7.978381, 5.654892, 19.400278], [6.528848, -0.678677, 20.140855], [7.978381, 1.717814, 20.929198], [6.531593, 4.187397, 21.518666], [7.978381, 6.619241, 22.159947], [6.522075, 1.145361, 0.447547], [7.978381, 3.562903, 1.065544], [6.531744, 6.066117, 1.64324], [7.978381, 8.432939, 2.459466], [6.535828, 2.086094, 3.223344], [7.978381, 4.619153, 3.680014], [6.51699, 6.924765, 4.385409], [7.978381, 2.735479, 5.628305], [7.978381, 7.520216, 16.391103], [6.52624, 1.28912, 15.799136], [7.978381, 3.657439, 15.059626], [6.526048, 6.095587, 14.320612], [7.978381, -0.164605, 13.699068], [6.52655, 2.237706, 13.022221], [7.978381, 4.663648, 12.308415], [6.524793, 7.097223, 11.627506], [7.978381, 0.791964, 10.955688], [6.526614, 3.219771, 10.294029], [7.978381, 5.662458, 9.58882], [6.524409, 8.053483, 8.873689], [7.978381, 1.766752, 8.271422], [6.541263, 4.224034, 7.58089], [7.978381, 6.579582, 6.805055], [6.533378, 0.347046, 6.134013]]}, "relaxed_by_dft_angstrom": {"symbols": ["Ag", "Ag", "Ag", "Ag", "Ag", "Ag", "Ag", "Ag", "Ag", "Ag", "Ag", "Ag", "Ag", "Ag", "Ag", "Ag", "Ag", "Ag", "Ag", "Ag", "Ag", "Ag", "Ag", "Ag", "Ag", "Ag", "Ag", "Ag", "Ag", "Ag", "Ag", "Ag", "Ag", "Ag", "Ag", "Ag", "Ag", "Ag", "Ag", "Ag", "Ag", "Ag", "Ag", "Ag", "Ag", "Ag", "Ag", "Ag", "Ag", "Ag", "Ag", "Ag", "Ag", "Ag", "Ag", "Ag", "Ag", "Ag", "Ag", "Ag", "Ag", "Ag", "Ag", "Zr", "Ag", "Ag", "Ag", "Ag", "Ag", "Ag", "Ag", "Ag", "Ag", "Ag", "Ag", "Ag", "Ag", "Ag", "Ag", "Ag", "Ag", "Ag", "Ag", "Ag", "Ag", "Ag", "Ag", "Ag", "Ag", "Ag", "Ag", "Ag", "Ag", "Ag", "Ag", "Ag"], "cell": [[8.707596, 0.0, 0.0], [0.0, 8.707596, 0.0], [0.0, -0.87076, 22.539511]], "positions": [[0.721073, 5.163656, 16.991446], [2.173769, 0.831636, 18.221583], [0.723699, 3.174414, 18.852604], [2.1694, 5.66154, 19.395166], [0.719411, -0.684426, 20.131425], [2.172186, 1.712081, 20.908905], [0.717232, 4.18711, 21.516438], [2.170261, 6.620103, 22.163189], [0.72555, 1.144738, 0.441206], [2.175138, 3.568941, 1.012786], [0.718846, 6.070611, 1.649845], [2.201945, 8.45565, 2.516119], [0.710063, 2.085199, 3.214827], [2.134789, 4.572969, 3.601188], [0.741062, 6.943425, 4.396189], [2.124105, 2.785664, 5.608362], [2.173379, 7.525465, 16.389702], [0.72326, 1.295179, 15.806017], [2.173767, 3.656261, 15.069173], [0.72392, 6.100188, 14.328797], [2.175266, -0.162283, 13.694817], [0.724243, 2.238718, 13.024041], [2.175671, 4.662671, 12.300989], [0.722841, 7.095368, 11.631871], [2.174764, 0.795398, 10.943005], [0.7269, 3.222355, 10.291415], [2.18149, 5.656676, 9.575049], [0.722161, 8.048721, 8.885488], [2.184656, 1.76107, 8.21197], [0.712541, 4.223647, 7.571946], [2.174236, 6.591763, 6.801325], [0.707383, 0.343439, 6.168202], [3.624583, 5.169665, 16.991007], [5.075397, 0.831636, 18.221583], [3.624583, 3.168254, 18.832076], [5.079766, 5.66154, 19.395166], [3.624583, -0.691326, 20.129996], [5.07698, 1.712081, 20.908905], [3.624583, 4.19123, 21.473545], [5.078905, 6.620103, 22.163189], [3.624583, 1.148694, 0.433785], [5.074028, 3.568941, 1.012786], [3.624583, 6.036437, 1.604561], [5.047221, 8.45565, 2.516119], [3.624583, 2.110217, 3.245432], [5.114377, 4.572969, 3.601188], [3.624583, 6.752094, 4.337929], [5.125061, 2.785664, 5.608362], [5.075787, 7.525465, 16.389702], [3.624583, 1.293188, 15.800427], [5.075399, 3.656261, 15.069173], [3.624583, 6.095545, 14.322161], [5.0739, -0.162283, 13.694817], [3.624583, 2.243042, 13.015883], [5.073495, 4.662671, 12.300989], [3.624583, 7.102284, 11.618672], [5.074402, 0.795398, 10.943005], [3.624583, 3.214062, 10.266458], [5.067676, 5.656676, 9.575049], [3.624583, 8.077675, 8.817663], [5.06451, 1.76107, 8.21197], [3.624583, 4.232356, 7.52852], [5.07493, 6.591763, 6.801325], [3.624583, 0.359589, 5.852379], [6.528093, 5.163656, 16.991446], [7.978381, 0.845471, 18.222074], [6.525467, 3.174414, 18.852604], [7.978381, 5.659603, 19.402826], [6.529755, -0.684426, 20.131425], [7.978381, 1.718768, 20.924947], [6.531934, 4.18711, 21.516438], [7.978381, 6.619414, 22.166512], [6.523616, 1.144738, 0.441206], [7.978381, 3.570138, 1.071549], [6.53032, 6.070611, 1.649845], [7.978381, 8.435658, 2.471626], [6.539103, 2.085199, 3.214827], [7.978381, 4.63425, 3.699317], [6.508104, 6.943425, 4.396189], [7.978381, 2.733413, 5.625478], [7.978381, 7.524499, 16.407265], [6.525906, 1.295179, 15.806017], [7.978381, 3.652446, 15.072796], [6.525246, 6.100188, 14.328797], [7.978381, -0.164669, 13.708229], [6.524923, 2.238718, 13.024041], [7.978381, 4.660692, 12.318285], [6.526325, 7.095368, 11.631871], [7.978381, 0.797501, 10.965785], [6.522266, 3.222355, 10.291415], [7.978381, 5.653217, 9.591592], [6.527005, 8.048721, 8.885488], [7.978381, 1.771541, 8.281624], [6.536625, 4.223647, 7.571946], [7.978381, 6.567342, 6.806234], [6.541783, 0.343439, 6.168202]]}}, {"cell": "Σ9(221) tilt boundary with one Zr", "site": "in place of one Ag, 0.0 Å from site 9, with like sites only 2.90 Å apart, 12 neighbours at 2.91–2.99 Å and the next at 3.99", "energy_from_the_grain_eV": 0.106, "k_mesh": [4, 4, 2], "energy_eV": -726564.459964045, "stress_GPa": [[0.5158, -0.0, -0.0], [-0.0, -0.5055, 0.0418], [-0.0, 0.0418, -0.2397]], "total_site_moment_bohr_magnetons": 0.0, "start_made_by": "relaxation in the learned potential PET-OMat", "start_angstrom": {"symbols": ["Ag", "Ag", "Ag", "Ag", "Ag", "Ag", "Ag", "Ag", "Zr", "Ag", "Ag", "Ag", "Ag", "Ag", "Ag", "Ag", "Ag", "Ag", "Ag", "Ag", "Ag", "Ag", "Ag", "Ag", "Ag", "Ag", "Ag", "Ag", "Ag", "Ag", "Ag", "Ag", "Ag", "Ag", "Ag", "Ag", "Ag", "Ag", "Ag", "Ag", "Ag", "Ag", "Ag", "Ag", "Ag", "Ag", "Ag", "Ag", "Ag", "Ag", "Ag", "Ag", "Ag", "Ag", "Ag", "Ag", "Ag", "Ag", "Ag", "Ag", "Ag", "Ag", "Ag", "Ag", "Ag", "Ag", "Ag", "Ag", "Ag", "Ag", "Ag", "Ag", "Ag", "Ag", "Ag", "Ag", "Ag", "Ag", "Ag", "Ag", "Ag", "Ag", "Ag", "Ag", "Ag", "Ag", "Ag", "Ag", "Ag", "Ag", "Ag", "Ag", "Ag", "Ag", "Ag", "Ag"], "cell": [[8.707596, 0.0, 0.0], [0.0, 8.707596, 0.0], [0.0, -0.87076, 22.539511]], "positions": [[0.722051, 5.182239, 16.985497], [2.177086, 0.858071, 18.204034], [0.722051, 3.192625, 18.845358], [2.176779, 5.652899, 19.396128], [0.722051, -0.670495, 20.11051], [2.193235, 1.755576, 20.8891], [0.722051, 4.179586, 21.523947], [2.185545, 6.600495, 22.146018], [0.722051, 1.161813, 0.382017], [2.183104, 3.61466, 1.052438], [0.722051, 6.08151, 1.658651], [2.178939, 8.466358, 2.472716], [0.722051, 2.133264, 3.185013], [2.169802, 4.629912, 3.70684], [0.722051, 6.95635, 4.380763], [2.176723, 2.673101, 5.601775], [2.169575, 7.533956, 16.384188], [0.722051, 1.295896, 15.790027], [2.173381, 3.666726, 15.059521], [0.722051, 6.09332, 14.314129], [2.17212, -0.171772, 13.68894], [0.722051, 2.234135, 13.025259], [2.173257, 4.647749, 12.292449], [0.722051, 7.070536, 11.619294], [2.172876, 0.780689, 10.962142], [0.722051, 3.199345, 10.280869], [2.173559, 5.616744, 9.555781], [0.722051, 8.026245, 8.893837], [2.175071, 1.752154, 8.260635], [0.722051, 4.185162, 7.520268], [2.171276, 6.560561, 6.802339], [0.722051, 0.312739, 6.184707], [3.625276, 5.190017, 16.980578], [5.075849, 0.847187, 18.213526], [3.638407, 3.194835, 18.829374], [5.075849, 5.67887, 19.396754], [3.621818, -0.665183, 20.136248], [5.075849, 1.731875, 20.902459], [3.63936, 4.193682, 21.50871], [5.075849, 6.620005, 22.159308], [3.630766, 1.170057, 0.421179], [5.075849, 3.612971, 1.043265], [3.631718, 6.086585, 1.666416], [5.075849, 8.479491, 2.480557], [3.61783, 2.149293, 3.175275], [5.075849, 4.615051, 3.685891], [3.633577, 6.930736, 4.396113], [5.075849, 2.664729, 5.581105], [5.075849, 7.536836, 16.382427], [3.624011, 1.293463, 15.790422], [5.075849, 3.663769, 15.065447], [3.623791, 6.095467, 14.31285], [5.075849, -0.171972, 13.691594], [3.62397, 2.233981, 13.025904], [5.075849, 4.64557, 12.297319], [3.624299, 7.072624, 11.62079], [5.075849, 0.780867, 10.96315], [3.624656, 3.199057, 10.281253], [5.075849, 5.616053, 9.566702], [3.624165, 8.028944, 8.895683], [5.075849, 1.753072, 8.253713], [3.628603, 4.18619, 7.519444], [5.075849, 6.561589, 6.825363], [3.624436, 0.306351, 6.178751], [6.526422, 5.190017, 16.980578], [7.974613, 0.858071, 18.204034], [6.513291, 3.194835, 18.829374], [7.974919, 5.652899, 19.396128], [6.529881, -0.665183, 20.136248], [7.958464, 1.755576, 20.8891], [6.512338, 4.193682, 21.50871], [7.966153, 6.600495, 22.146018], [6.520932, 1.170057, 0.421179], [7.968594, 3.61466, 1.052438], [6.519981, 6.086585, 1.666416], [7.972759, 8.466358, 2.472716], [6.533868, 2.149293, 3.175275], [7.981897, 4.629912, 3.70684], [6.518122, 6.930736, 4.396113], [7.974975, 2.673101, 5.601775], [7.982123, 7.533956, 16.384188], [6.527687, 1.293463, 15.790422], [7.978317, 3.666726, 15.059521], [6.527907, 6.095467, 14.31285], [7.979578, -0.171772, 13.68894], [6.527728, 2.233981, 13.025904], [7.978441, 4.647749, 12.292449], [6.527399, 7.072624, 11.62079], [7.978822, 0.780689, 10.962142], [6.527042, 3.199057, 10.281253], [7.978139, 5.616744, 9.555781], [6.527534, 8.028944, 8.895683], [7.976627, 1.752154, 8.260635], [6.523095, 4.18619, 7.519444], [7.980422, 6.560561, 6.802339], [6.527263, 0.306351, 6.178751]]}, "relaxed_by_dft_angstrom": {"symbols": ["Ag", "Ag", "Ag", "Ag", "Ag", "Ag", "Ag", "Ag", "Zr", "Ag", "Ag", "Ag", "Ag", "Ag", "Ag", "Ag", "Ag", "Ag", "Ag", "Ag", "Ag", "Ag", "Ag", "Ag", "Ag", "Ag", "Ag", "Ag", "Ag", "Ag", "Ag", "Ag", "Ag", "Ag", "Ag", "Ag", "Ag", "Ag", "Ag", "Ag", "Ag", "Ag", "Ag", "Ag", "Ag", "Ag", "Ag", "Ag", "Ag", "Ag", "Ag", "Ag", "Ag", "Ag", "Ag", "Ag", "Ag", "Ag", "Ag", "Ag", "Ag", "Ag", "Ag", "Ag", "Ag", "Ag", "Ag", "Ag", "Ag", "Ag", "Ag", "Ag", "Ag", "Ag", "Ag", "Ag", "Ag", "Ag", "Ag", "Ag", "Ag", "Ag", "Ag", "Ag", "Ag", "Ag", "Ag", "Ag", "Ag", "Ag", "Ag", "Ag", "Ag", "Ag", "Ag", "Ag"], "cell": [[8.707596, 0.0, 0.0], [0.0, 8.707596, 0.0], [0.0, -0.87076, 22.539511]], "positions": [[0.722051, 5.184795, 16.985257], [2.177164, 0.849989, 18.209865], [0.722051, 3.183654, 18.829033], [2.173107, 5.660946, 19.391465], [0.722051, -0.673665, 20.109148], [2.193046, 1.756161, 20.890329], [0.722051, 4.190965, 21.509628], [2.18915, 6.602008, 22.149609], [0.722051, 1.159341, 0.401308], [2.182552, 3.621608, 1.052498], [0.722051, 6.085164, 1.65996], [2.182233, 8.467739, 2.495326], [0.722051, 2.131487, 3.203087], [2.167763, 4.624299, 3.711315], [0.722051, 6.949772, 4.386056], [2.177598, 2.674905, 5.603736], [2.169628, 7.534708, 16.390417], [0.722051, 1.300075, 15.795869], [2.172514, 3.661748, 15.069112], [0.722051, 6.094383, 14.315512], [2.172302, -0.169611, 13.692686], [0.722051, 2.234873, 13.021711], [2.174016, 4.645157, 12.296167], [0.722051, 7.069941, 11.619957], [2.173858, 0.779518, 10.959007], [0.722051, 3.20052, 10.274382], [2.174909, 5.615235, 9.556377], [0.722051, 8.023992, 8.888252], [2.174991, 1.748149, 8.256223], [0.722051, 4.191089, 7.511343], [2.173113, 6.560799, 6.800707], [0.722051, 0.313541, 6.168577], [3.624669, 5.190468, 16.978595], [5.075849, 0.850378, 18.21835], [3.632909, 3.194531, 18.816968], [5.075849, 5.68518, 19.387914], [3.622029, -0.671956, 20.132039], [5.075849, 1.732711, 20.899721], [3.636601, 4.194984, 21.498591], [5.075849, 6.618629, 22.161414], [3.633601, 1.169613, 0.421075], [5.075849, 3.612448, 1.041327], [3.627769, 6.085678, 1.665232], [5.075849, 8.485869, 2.486401], [3.617671, 2.143064, 3.177692], [5.075849, 4.610836, 3.687146], [3.63633, 6.92107, 4.39476], [5.075849, 2.67557, 5.586401], [5.075849, 7.539251, 16.396804], [3.623871, 1.300867, 15.798273], [5.075849, 3.66189, 15.073445], [3.623413, 6.099195, 14.31543], [5.075849, -0.170575, 13.700761], [3.623641, 2.236654, 13.026095], [5.075849, 4.644222, 12.301294], [3.625433, 7.072405, 11.62146], [5.075849, 0.781684, 10.96701], [3.626186, 3.197859, 10.273914], [5.075849, 5.613771, 9.568772], [3.625527, 8.028168, 8.890415], [5.075849, 1.745373, 8.247619], [3.628852, 4.191839, 7.510788], [5.075849, 6.560542, 6.823624], [3.626264, 0.307443, 6.158687], [6.52703, 5.190468, 16.978595], [7.974534, 0.849989, 18.209865], [6.518789, 3.194531, 18.816968], [7.978591, 5.660946, 19.391465], [6.52967, -0.671956, 20.132039], [7.958652, 1.756161, 20.890329], [6.515097, 4.194984, 21.498591], [7.962548, 6.602008, 22.149609], [6.518097, 1.169613, 0.421075], [7.969146, 3.621608, 1.052498], [6.523929, 6.085678, 1.665232], [7.969465, 8.467739, 2.495326], [6.534027, 2.143064, 3.177692], [7.983935, 4.624299, 3.711315], [6.515368, 6.92107, 4.39476], [7.9741, 2.674905, 5.603736], [7.98207, 7.534708, 16.390417], [6.527828, 1.300867, 15.798273], [7.979184, 3.661748, 15.069112], [6.528285, 6.099195, 14.31543], [7.979397, -0.169611, 13.692686], [6.528057, 2.236654, 13.026095], [7.977682, 4.645157, 12.296167], [6.526265, 7.072405, 11.62146], [7.97784, 0.779518, 10.959007], [6.525512, 3.197859, 10.273914], [7.976789, 5.615235, 9.556377], [6.526172, 8.028168, 8.890415], [7.976707, 1.748149, 8.256223], [6.522846, 4.191839, 7.510788], [7.978585, 6.560799, 6.800707], [6.525434, 0.307443, 6.158687]]}}, {"cell": "clean Σ5(100) twist boundary", "dft_version": "0.2.0", "k_mesh": [4, 4, 2], "energy_eV": -760389.0121489483, "stress_GPa": [[1.06, -0.0286, 0.0035], [-0.0286, 1.1029, 0.0017], [0.0035, 0.0017, 0.3469]], "total_site_moment_bohr_magnetons": 0.0, "start_made_by": "relaxation in the learned potential PET-OMat", "start_angstrom": {"symbols": ["Ag", "Ag", "Ag", "Ag", "Ag", "Ag", "Ag", "Ag", "Ag", "Ag", "Ag", "Ag", "Ag", "Ag", "Ag", "Ag", "Ag", "Ag", "Ag", "Ag", "Ag", "Ag", "Ag", "Ag", "Ag", "Ag", "Ag", "Ag", "Ag", "Ag", "Ag", "Ag", "Ag", "Ag", "Ag", "Ag", "Ag", "Ag", "Ag", "Ag", "Ag", "Ag", "Ag", "Ag", "Ag", "Ag", "Ag", "Ag", "Ag", "Ag", "Ag", "Ag", "Ag", "Ag", "Ag", "Ag", "Ag", "Ag", "Ag", "Ag", "Ag", "Ag", "Ag", "Ag", "Ag", "Ag", "Ag", "Ag", "Ag", "Ag", "Ag", "Ag", "Ag", "Ag", "Ag", "Ag", "Ag", "Ag", "Ag", "Ag", "Ag", "Ag", "Ag", "Ag", "Ag", "Ag", "Ag", "Ag", "Ag", "Ag", "Ag", "Ag", "Ag", "Ag", "Ag", "Ag", "Ag", "Ag", "Ag", "Ag"], "cell": [[8.707596, -2.902532, 0.0], [2.902532, 8.707596, 0.0], [2.322026, 1.161013, 21.199068]], "positions": [[11.021211, 4.079211, 16.88076], [5.206446, 4.1582, 17.155065], [5.296016, 6.994522, 17.153913], [2.237293, 1.16633, 17.154943], [11.03289, 1.100667, 17.155405], [12.455213, 5.500447, 19.139728], [6.668747, 5.534104, 19.210138], [9.589259, 2.657854, 19.149111], [3.795747, 2.606174, 19.139265], [3.732892, 5.552141, 19.139755], [-0.008127, 0.016319, 0.010571], [8.709951, 0.014754, 0.010355], [8.705249, 2.922838, 0.026208], [5.210651, 4.075877, 21.194002], [2.883923, 5.822948, 0.010787], [1.460686, 1.498269, 2.080482], [10.183007, 1.446574, 2.080454], [10.120153, 4.392542, 2.080945], [4.32664, 4.340861, 2.071099], [7.247153, 1.464612, 2.010072], [2.894688, 2.919504, 4.33945], [2.883009, 5.898048, 4.064805], [11.678606, 5.832385, 4.065267], [8.619883, 0.004194, 4.066297], [8.709453, 2.840515, 4.065145], [4.288993, 7.327638, 14.664679], [9.570921, -0.274099, 14.938984], [9.044216, 3.734495, 14.664339], [11.366513, 2.102775, 14.664801], [4.868726, 3.152712, 14.665831], [9.279566, 1.719918, 12.680479], [2.859581, 2.92118, 12.670633], [11.018485, 4.080808, 12.609606], [4.670999, 5.236505, 12.680016], [12.765568, 6.440314, 12.679989], [11.311748, 2.048092, 10.610105], [4.931215, 3.218429, 10.609889], [4.352328, 7.274881, 10.625742], [9.563571, -0.276166, 10.594468], [8.984685, 3.780286, 10.610321], [4.636334, 5.278797, 8.539731], [1.150331, 0.558401, 8.540221], [9.2449, 1.762211, 8.540194], [2.897414, 2.917907, 8.610604], [11.056318, 4.077535, 8.549577], [9.626907, -0.328923, 6.555531], [9.047174, 3.846004, 6.554378], [2.549387, 4.89594, 6.555409], [4.871683, 3.26422, 6.555871], [4.344979, 7.272814, 6.281226], [5.216147, 1.176679, 16.88076], [11.01151, 7.060732, 17.155065], [8.198548, 1.189458, 17.153913], [8.042357, 4.068862, 17.154943], [8.130358, 6.905731, 17.155405], [6.650149, 2.597915, 19.139728], [9.571279, -0.27096, 19.210138], [6.686728, 8.462918, 19.149111], [9.600811, 5.508705, 19.139265], [6.635424, -0.252923, 19.139755], [5.796937, 2.918851, 0.010571], [5.807419, 5.819818, 0.010355], [2.900185, 0.020306, 0.026208], [11.015715, 6.978409, 21.194002], [5.786455, 0.017884, 0.010787], [7.26575, 4.400801, 2.080482], [7.280476, 7.251638, 2.080454], [4.315089, 1.49001, 2.080945], [7.229172, -1.464203, 2.071099], [4.344621, 7.269675, 2.010072], [8.699752, 5.822036, 4.33945], [5.785541, 0.092984, 4.064805], [5.873543, 2.929853, 4.065267], [5.717351, 5.809258, 4.066297], [2.904389, -0.062016, 4.065145], [7.191525, 1.522574, 14.664679], [6.668389, 5.530965, 14.938984], [3.239152, 0.831964, 14.664339], [8.463981, 7.907839, 14.664801], [10.673789, 6.055243, 14.665831], [6.377034, 7.524982, 12.680479], [8.664645, 5.823712, 12.670633], [5.213421, 1.178276, 12.609606], [7.573531, -0.568559, 12.680016], [6.960504, 3.537782, 12.679989], [5.506684, -0.85444, 10.610105], [10.736278, 6.120961, 10.609889], [7.25486, 1.469817, 10.625742], [6.661039, 5.528898, 10.594468], [3.179621, 0.877754, 10.610321], [7.538866, -0.526266, 8.539731], [6.955395, 3.460933, 8.540221], [6.342368, 7.567275, 8.540194], [8.702478, 5.820439, 8.610604], [5.251254, 1.175003, 8.549577], [6.724375, 5.476141, 6.555531], [3.24211, 0.943472, 6.554378], [5.451919, -0.909124, 6.555409], [10.676747, 6.166752, 6.555871], [7.247511, 1.46775, 6.281226]]}, "relaxed_by_dft_angstrom": {"symbols": ["Ag", "Ag", "Ag", "Ag", "Ag", "Ag", "Ag", "Ag", "Ag", "Ag", "Ag", "Ag", "Ag", "Ag", "Ag", "Ag", "Ag", "Ag", "Ag", "Ag", "Ag", "Ag", "Ag", "Ag", "Ag", "Ag", "Ag", "Ag", "Ag", "Ag", "Ag", "Ag", "Ag", "Ag", "Ag", "Ag", "Ag", "Ag", "Ag", "Ag", "Ag", "Ag", "Ag", "Ag", "Ag", "Ag", "Ag", "Ag", "Ag", "Ag", "Ag", "Ag", "Ag", "Ag", "Ag", "Ag", "Ag", "Ag", "Ag", "Ag", "Ag", "Ag", "Ag", "Ag", "Ag", "Ag", "Ag", "Ag", "Ag", "Ag", "Ag", "Ag", "Ag", "Ag", "Ag", "Ag", "Ag", "Ag", "Ag", "Ag", "Ag", "Ag", "Ag", "Ag", "Ag", "Ag", "Ag", "Ag", "Ag", "Ag", "Ag", "Ag", "Ag", "Ag", "Ag", "Ag", "Ag", "Ag", "Ag", "Ag"], "cell": [[8.707596, -2.902532, 0.0], [2.902532, 8.707596, 0.0], [2.322026, 1.161013, 21.199068]], "positions": [[11.021211, 4.079211, 16.88076], [5.206446, 4.1582, 17.155065], [5.296016, 6.994522, 17.153913], [2.237293, 1.16633, 17.154943], [11.03289, 1.100667, 17.155405], [12.455213, 5.500447, 19.139728], [6.668747, 5.534104, 19.210138], [9.58926, 2.657854, 19.149111], [3.795747, 2.606173, 19.139265], [3.732892, 5.552141, 19.139755], [-0.008127, 0.016319, 0.010571], [8.709951, 0.014754, 0.010355], [8.705249, 2.922838, 0.026208], [5.210651, 4.075877, 21.194002], [2.883923, 5.822948, 0.010787], [1.460686, 1.498269, 2.080482], [10.183007, 1.446574, 2.080455], [10.120153, 4.392542, 2.080945], [4.32664, 4.340861, 2.071099], [7.247153, 1.464611, 2.010072], [2.894688, 2.919504, 4.33945], [2.883009, 5.898048, 4.064805], [11.678607, 5.832385, 4.065267], [8.619883, 0.004194, 4.066297], [8.709453, 2.840515, 4.065145], [4.288993, 7.327638, 14.664679], [9.570921, -0.274099, 14.938984], [9.044217, 3.734495, 14.664339], [11.366513, 2.102775, 14.664801], [4.868726, 3.152711, 14.665831], [9.279566, 1.719918, 12.680479], [2.859581, 2.92118, 12.670633], [11.018485, 4.080808, 12.609606], [4.670999, 5.236505, 12.680016], [12.765568, 6.440314, 12.679989], [11.311748, 2.048092, 10.610105], [4.931215, 3.218429, 10.609889], [4.352328, 7.274881, 10.625742], [9.563571, -0.276166, 10.594468], [8.984685, 3.780286, 10.610321], [4.636334, 5.278797, 8.539731], [1.150331, 0.558401, 8.540221], [9.2449, 1.762211, 8.540194], [2.897414, 2.917907, 8.610604], [11.056318, 4.077535, 8.549577], [9.626907, -0.328923, 6.555531], [9.047174, 3.846004, 6.554379], [2.549387, 4.89594, 6.555409], [4.871683, 3.26422, 6.555871], [4.344979, 7.272814, 6.281226], [5.216147, 1.176679, 16.88076], [11.01151, 7.060732, 17.155065], [8.198548, 1.189458, 17.153913], [8.042357, 4.068862, 17.154943], [8.130358, 6.905731, 17.155405], [6.650149, 2.597915, 19.139728], [9.571279, -0.27096, 19.210138], [6.686728, 8.462918, 19.149111], [9.600811, 5.508705, 19.139265], [6.635424, -0.252923, 19.139755], [5.796937, 2.918851, 0.010571], [5.807419, 5.819818, 0.010355], [2.900185, 0.020306, 0.026208], [11.015715, 6.978409, 21.194002], [5.786455, 0.017884, 0.010787], [7.26575, 4.400801, 2.080482], [7.280475, 7.251638, 2.080455], [4.315089, 1.49001, 2.080945], [7.229172, -1.464203, 2.071099], [4.344621, 7.269675, 2.010072], [8.699752, 5.822036, 4.33945], [5.785541, 0.092984, 4.064805], [5.873543, 2.929853, 4.065267], [5.717351, 5.809258, 4.066297], [2.904389, -0.062017, 4.065145], [7.191525, 1.522574, 14.664679], [6.668389, 5.530965, 14.938984], [3.239153, 0.831963, 14.664339], [8.463981, 7.907839, 14.664801], [10.67379, 6.055243, 14.665831], [6.377034, 7.524982, 12.680479], [8.664645, 5.823712, 12.670633], [5.213421, 1.178276, 12.609606], [7.573531, -0.568559, 12.680016], [6.960504, 3.537782, 12.679989], [5.506684, -0.85444, 10.610105], [10.736279, 6.120961, 10.609889], [7.25486, 1.469817, 10.625742], [6.661039, 5.528898, 10.594468], [3.179621, 0.877754, 10.610321], [7.538866, -0.526267, 8.539731], [6.955395, 3.460933, 8.540221], [6.342368, 7.567275, 8.540194], [8.702478, 5.820439, 8.610604], [5.251254, 1.175003, 8.549577], [6.724375, 5.476141, 6.555531], [3.24211, 0.943472, 6.554379], [5.451919, -0.909124, 6.555409], [10.676747, 6.166752, 6.555871], [7.247511, 1.46775, 6.281226]]}}, {"cell": "Σ5(100) twist boundary with one Zr", "site": "in place of one Ag, 0.0 Å from site 2, 12 neighbours at 3.00–3.04 Å and the next at 4.01", "energy_from_the_grain_eV": -0.243, "k_mesh": [4, 4, 2], "energy_eV": -756979.8525148805, "stress_GPa": [[0.9064, -0.0148, -0.0009], [-0.0148, 0.9296, 0.018], [-0.0009, 0.018, 0.0999]], "total_site_moment_bohr_magnetons": 0.0, "start_made_by": "relaxation in the learned potential PET-OMat", "start_angstrom": {"symbols": ["Ag", "Ag", "Ag", "Ag", "Ag", "Ag", "Ag", "Ag", "Ag", "Ag", "Ag", "Ag", "Ag", "Ag", "Ag", "Ag", "Ag", "Ag", "Ag", "Ag", "Ag", "Ag", "Ag", "Ag", "Ag", "Ag", "Ag", "Ag", "Ag", "Ag", "Ag", "Ag", "Ag", "Ag", "Ag", "Ag", "Ag", "Ag", "Ag", "Ag", "Ag", "Ag", "Ag", "Ag", "Ag", "Ag", "Ag", "Ag", "Ag", "Ag", "Zr", "Ag", "Ag", "Ag", "Ag", "Ag", "Ag", "Ag", "Ag", "Ag", "Ag", "Ag", "Ag", "Ag", "Ag", "Ag", "Ag", "Ag", "Ag", "Ag", "Ag", "Ag", "Ag", "Ag", "Ag", "Ag", "Ag", "Ag", "Ag", "Ag", "Ag", "Ag", "Ag", "Ag", "Ag", "Ag", "Ag", "Ag", "Ag", "Ag", "Ag", "Ag", "Ag", "Ag", "Ag", "Ag", "Ag", "Ag", "Ag", "Ag"], "cell": [[8.707596, -2.902532, 0.0], [2.902532, 8.707596, 0.0], [2.322026, 1.161013, 21.199068]], "positions": [[11.023199, 4.084825, 16.889305], [5.218036, 4.189252, 17.155445], [5.306737, 7.041821, 17.14852], [2.219721, 1.187102, 17.160888], [11.070834, 1.105783, 17.155741], [12.449957, 5.513525, 19.146208], [6.671024, 5.544235, 19.218817], [9.602558, 2.66328, 19.156368], [3.797133, 2.620371, 19.154892], [3.74086, 5.573074, 19.144518], [-0.011221, 0.024937, 0.021326], [8.707758, 0.029936, 0.024878], [8.708907, 2.931976, 0.035984], [5.213209, 4.091343, 21.205293], [2.881519, 5.828016, 0.025105], [1.462572, 1.506574, 2.080547], [10.182543, 1.452015, 2.093451], [10.126348, 4.397148, 2.093636], [4.328254, 4.35006, 2.081325], [7.245056, 1.47907, 2.022112], [2.896495, 2.922671, 4.344712], [2.885642, 5.904652, 4.076204], [11.682814, 5.84261, 4.071812], [8.618761, 0.010944, 4.072007], [8.708733, 2.847803, 4.071], [4.280628, 7.330655, 14.662849], [9.569832, -0.274156, 14.939988], [9.04792, 3.721739, 14.666016], [11.37213, 2.104501, 14.66282], [4.882982, 3.169939, 14.666013], [9.293073, 1.715936, 12.667979], [2.86016, 2.923438, 12.671223], [11.015742, 4.079546, 12.608989], [4.671889, 5.248115, 12.66884], [12.749244, 6.44049, 12.671408], [11.320225, 2.047856, 10.605104], [4.932193, 3.212446, 10.620355], [4.349761, 7.282212, 10.621767], [9.561601, -0.27907, 10.594881], [8.985477, 3.769911, 10.604725], [4.639958, 5.277089, 8.540862], [1.149531, 0.558964, 8.542349], [9.243906, 1.754826, 8.541573], [2.897772, 2.913271, 8.616902], [11.056581, 4.075086, 8.551634], [9.626735, -0.333035, 6.557256], [9.047794, 3.842036, 6.560338], [2.551223, 4.892257, 6.562008], [4.869626, 3.256397, 6.567163], [4.345318, 7.274428, 6.285213], [5.219994, 1.184718, 16.894154], [10.982489, 7.072757, 17.152931], [8.2242, 1.19206, 17.154667], [8.042827, 4.045588, 17.156352], [8.127994, 6.892498, 17.16044], [6.656667, 2.609817, 19.151607], [9.573267, -0.261138, 19.219688], [6.687463, 8.47048, 19.161192], [9.602678, 5.507375, 19.146806], [6.642422, -0.247949, 19.15272], [5.804913, 2.934453, 0.023802], [5.810514, 5.824131, 0.02148], [2.902791, 0.030036, 0.030743], [11.023632, 6.981995, 21.208984], [5.79486, 0.02903, 0.022013], [7.271738, 4.414138, 2.09277], [7.28144, 7.263937, 2.08039], [4.317662, 1.499734, 2.082317], [7.229824, -1.455441, 2.080952], [4.345626, 7.279566, 2.012195], [8.701695, 5.830972, 4.343726], [5.783733, 0.103275, 4.07298], [5.873382, 2.94399, 4.075644], [5.718679, 5.824189, 4.068859], [2.905412, -0.05115, 4.066671], [7.208589, 1.502886, 14.662917], [6.669699, 5.530938, 14.939932], [3.217766, 0.843926, 14.66709], [8.444442, 7.888569, 14.665279], [10.662027, 6.049092, 14.668411], [6.369745, 7.525622, 12.681415], [8.660843, 5.807493, 12.66137], [5.210968, 1.175747, 12.630191], [7.569198, -0.575995, 12.680802], [6.964759, 3.533585, 12.680888], [5.503074, -0.854471, 10.621179], [10.725732, 6.117743, 10.605093], [7.251101, 1.465214, 10.636042], [6.659979, 5.526335, 10.595224], [3.180842, 0.87708, 10.62154], [7.535851, -0.528189, 8.54321], [6.954209, 3.45635, 8.545365], [6.342452, 7.5654, 8.544179], [8.6965, 5.818324, 8.611624], [5.250238, 1.170301, 8.558905], [6.724064, 5.468871, 6.554391], [3.240819, 0.939926, 6.561126], [5.449959, -0.911098, 6.560182], [10.673578, 6.163215, 6.561812], [7.246984, 1.468176, 6.286907]]}, "relaxed_by_dft_angstrom": {"symbols": ["Ag", "Ag", "Ag", "Ag", "Ag", "Ag", "Ag", "Ag", "Ag", "Ag", "Ag", "Ag", "Ag", "Ag", "Ag", "Ag", "Ag", "Ag", "Ag", "Ag", "Ag", "Ag", "Ag", "Ag", "Ag", "Ag", "Ag", "Ag", "Ag", "Ag", "Ag", "Ag", "Ag", "Ag", "Ag", "Ag", "Ag", "Ag", "Ag", "Ag", "Ag", "Ag", "Ag", "Ag", "Ag", "Ag", "Ag", "Ag", "Ag", "Ag", "Zr", "Ag", "Ag", "Ag", "Ag", "Ag", "Ag", "Ag", "Ag", "Ag", "Ag", "Ag", "Ag", "Ag", "Ag", "Ag", "Ag", "Ag", "Ag", "Ag", "Ag", "Ag", "Ag", "Ag", "Ag", "Ag", "Ag", "Ag", "Ag", "Ag", "Ag", "Ag", "Ag", "Ag", "Ag", "Ag", "Ag", "Ag", "Ag", "Ag", "Ag", "Ag", "Ag", "Ag", "Ag", "Ag", "Ag", "Ag", "Ag", "Ag"], "cell": [[8.707596, -2.902532, 0.0], [2.902532, 8.707596, 0.0], [2.322026, 1.161013, 21.199068]], "positions": [[11.023199, 4.084825, 16.889305], [5.218036, 4.189252, 17.155445], [5.306737, 7.041821, 17.14852], [2.219721, 1.187102, 17.160888], [11.070834, 1.105783, 17.155741], [12.449957, 5.513525, 19.146208], [6.671024, 5.544235, 19.218817], [9.602558, 2.66328, 19.156368], [3.797133, 2.620371, 19.154892], [3.74086, 5.573074, 19.144518], [-0.011221, 0.024937, 0.021326], [8.707758, 0.029936, 0.024878], [8.708907, 2.931976, 0.035984], [5.213209, 4.091343, 21.205293], [2.881519, 5.828016, 0.025105], [1.462572, 1.506574, 2.080547], [10.182543, 1.452015, 2.093451], [10.126348, 4.397148, 2.093636], [4.328254, 4.35006, 2.081325], [7.245056, 1.47907, 2.022112], [2.896495, 2.922671, 4.344712], [2.885642, 5.904652, 4.076204], [11.682814, 5.84261, 4.071812], [8.618761, 0.010944, 4.072007], [8.708733, 2.847803, 4.071], [4.280628, 7.330655, 14.662849], [9.569832, -0.274156, 14.939988], [9.04792, 3.721739, 14.666016], [11.37213, 2.104501, 14.66282], [4.882982, 3.169939, 14.666013], [9.293073, 1.715936, 12.667979], [2.86016, 2.923438, 12.671223], [11.015742, 4.079546, 12.608989], [4.671889, 5.248115, 12.66884], [12.749244, 6.44049, 12.671408], [11.320225, 2.047856, 10.605104], [4.932193, 3.212446, 10.620355], [4.349761, 7.282212, 10.621767], [9.561601, -0.27907, 10.594881], [8.985477, 3.769911, 10.604725], [4.639958, 5.277089, 8.540862], [1.149531, 0.558964, 8.542349], [9.243906, 1.754826, 8.541573], [2.897772, 2.913271, 8.616902], [11.056581, 4.075086, 8.551634], [9.626735, -0.333035, 6.557256], [9.047794, 3.842036, 6.560338], [2.551223, 4.892257, 6.562008], [4.869626, 3.256397, 6.567163], [4.345318, 7.274428, 6.285213], [5.219994, 1.184718, 16.894154], [10.982489, 7.072757, 17.152931], [8.2242, 1.19206, 17.154667], [8.042827, 4.045588, 17.156352], [8.127994, 6.892498, 17.16044], [6.656667, 2.609817, 19.151607], [9.573267, -0.261138, 19.219688], [6.687463, 8.47048, 19.161192], [9.602678, 5.507375, 19.146806], [6.642422, -0.247949, 19.15272], [5.804913, 2.934453, 0.023802], [5.810514, 5.824131, 0.02148], [2.902791, 0.030036, 0.030743], [11.023632, 6.981995, 21.208984], [5.79486, 0.02903, 0.022013], [7.271738, 4.414138, 2.09277], [7.28144, 7.263937, 2.08039], [4.317662, 1.499734, 2.082317], [7.229824, -1.455441, 2.080952], [4.345626, 7.279566, 2.012195], [8.701695, 5.830972, 4.343726], [5.783733, 0.103275, 4.07298], [5.873382, 2.94399, 4.075644], [5.718679, 5.824189, 4.068859], [2.905412, -0.05115, 4.066671], [7.208589, 1.502886, 14.662917], [6.669699, 5.530938, 14.939932], [3.217766, 0.843926, 14.66709], [8.444442, 7.888569, 14.665279], [10.662027, 6.049092, 14.668411], [6.369745, 7.525622, 12.681415], [8.660843, 5.807493, 12.66137], [5.210968, 1.175747, 12.630191], [7.569198, -0.575995, 12.680802], [6.964759, 3.533585, 12.680888], [5.503074, -0.854471, 10.621179], [10.725732, 6.117743, 10.605093], [7.251101, 1.465214, 10.636042], [6.659979, 5.526335, 10.595224], [3.180842, 0.87708, 10.62154], [7.535851, -0.528189, 8.54321], [6.954209, 3.45635, 8.545365], [6.342452, 7.5654, 8.544179], [8.6965, 5.818324, 8.611624], [5.250238, 1.170301, 8.558905], [6.724064, 5.468871, 6.554391], [3.240819, 0.939926, 6.561126], [5.449959, -0.911098, 6.560182], [10.673578, 6.163215, 6.561812], [7.246984, 1.468176, 6.286907]]}}, {"cell": "Σ5(100) twist boundary with one Zr", "site": "in place of one Ag, 0.1 Å from site 3, with like sites only 2.85 Å apart, 12 neighbours at 2.89–3.03 Å and the next at 4.01", "energy_from_the_grain_eV": -0.158, "k_mesh": [4, 4, 2], "energy_eV": -756979.7674741973, "stress_GPa": [[0.894, -0.026, 0.0562], [-0.026, 0.8645, -0.0315], [0.0562, -0.0315, 0.0748]], "total_site_moment_bohr_magnetons": 0.0, "start_made_by": "relaxation in the learned potential PET-OMat", "start_angstrom": {"symbols": ["Ag", "Ag", "Ag", "Ag", "Ag", "Ag", "Ag", "Ag", "Ag", "Ag", "Ag", "Ag", "Ag", "Ag", "Ag", "Ag", "Ag", "Ag", "Ag", "Ag", "Ag", "Ag", "Ag", "Ag", "Ag", "Ag", "Ag", "Ag", "Ag", "Ag", "Ag", "Ag", "Ag", "Ag", "Ag", "Ag", "Ag", "Ag", "Ag", "Ag", "Ag", "Ag", "Ag", "Ag", "Ag", "Ag", "Ag", "Ag", "Ag", "Ag", "Ag", "Ag", "Ag", "Ag", "Ag", "Ag", "Ag", "Ag", "Ag", "Ag", "Ag", "Ag", "Ag", "Ag", "Ag", "Ag", "Ag", "Ag", "Ag", "Ag", "Ag", "Ag", "Ag", "Ag", "Ag", "Ag", "Ag", "Ag", "Ag", "Ag", "Ag", "Zr", "Ag", "Ag", "Ag", "Ag", "Ag", "Ag", "Ag", "Ag", "Ag", "Ag", "Ag", "Ag", "Ag", "Ag", "Ag", "Ag", "Ag", "Ag"], "cell": [[8.707596, -2.902532, 0.0], [2.902532, 8.707596, 0.0], [2.322026, 1.161013, 21.199068]], "positions": [[11.016617, 4.095797, 16.900072], [5.155644, 4.194689, 17.152441], [5.263091, 7.029161, 17.175293], [2.199652, 1.196159, 17.151211], [10.986496, 1.13717, 17.171316], [12.418554, 5.538331, 19.145918], [6.635756, 5.561485, 19.216569], [9.556629, 2.698405, 19.158376], [3.759438, 2.637884, 19.146925], [3.701552, 5.582787, 19.151702], [-0.03989, 0.047098, 0.018366], [8.677445, 0.047554, 0.016348], [8.677084, 2.955139, 0.035596], [5.179808, 4.109212, 21.202282], [2.853522, 5.854856, 0.014921], [1.428378, 1.531562, 2.081386], [10.158178, 1.477435, 2.088979], [10.095646, 4.423546, 2.087354], [4.298044, 4.373065, 2.080296], [7.216732, 1.48837, 2.014127], [2.883965, 2.937388, 4.340083], [2.852911, 5.930587, 4.079539], [11.653677, 5.865141, 4.065565], [8.594215, 0.036891, 4.073226], [8.677875, 2.871509, 4.059702], [4.33382, 7.286175, 14.658261], [9.592733, -0.262153, 14.943578], [9.07712, 3.694057, 14.699208], [11.423968, 2.071992, 14.675685], [4.908178, 3.118179, 14.673195], [9.331616, 1.716136, 12.683368], [2.892881, 2.89359, 12.683262], [11.071737, 4.048115, 12.617495], [4.723673, 5.192576, 12.678781], [12.78638, 6.431135, 12.686268], [11.351224, 2.01759, 10.611704], [4.956889, 3.182171, 10.609451], [4.383801, 7.251562, 10.618231], [9.596737, -0.29413, 10.598717], [9.018372, 3.737371, 10.598884], [4.653675, 5.256642, 8.529397], [1.192467, 0.535895, 8.528133], [9.270818, 1.72166, 8.523785], [2.919656, 2.891983, 8.608748], [11.086299, 4.047787, 8.549862], [9.651057, -0.371209, 6.535587], [9.075477, 3.824491, 6.558238], [2.567745, 4.870982, 6.552877], [4.890889, 3.250649, 6.561038], [4.360458, 7.265431, 6.279646], [5.198248, 1.210637, 16.904515], [10.965309, 7.109103, 17.168761], [8.169681, 1.231203, 17.172118], [8.012194, 4.109141, 17.156666], [8.085245, 6.944969, 17.178571], [6.617352, 2.642257, 19.145225], [9.54148, -0.241039, 19.219513], [6.652396, 8.499657, 19.15927], [9.569183, 5.5428, 19.148524], [6.601117, -0.214315, 19.154875], [5.768187, 2.953033, 0.021753], [5.776251, 5.850651, 0.017504], [2.86979, 0.055477, 0.032716], [10.985881, 7.011695, 21.204242], [5.755856, 0.051054, 0.013468], [7.239782, 4.433106, 2.084459], [7.253533, 7.282255, 2.086874], [4.287814, 1.519319, 2.084242], [7.198071, -1.430592, 2.081798], [4.315352, 7.294574, 2.013363], [8.688625, 5.838915, 4.344414], [5.744425, 0.122374, 4.083004], [5.852717, 2.9554, 4.061223], [5.697671, 5.834717, 4.075447], [2.864162, -0.033025, 4.054046], [7.219584, 1.497911, 14.663231], [6.7078, 5.527992, 14.93267], [3.260307, 0.800695, 14.687871], [8.519346, 7.88989, 14.693923], [10.755186, 6.028306, 14.69814], [6.391, 7.517698, 12.67889], [8.7074, 5.786577, 12.688869], [5.224499, 1.129516, 12.616046], [7.611491, -0.579373, 12.686738], [6.984409, 3.476843, 12.677425], [5.53511, -0.870569, 10.599594], [10.775917, 6.093706, 10.604168], [7.284237, 1.438901, 10.62145], [6.678725, 5.500915, 10.589386], [3.201266, 0.858131, 10.608071], [7.572953, -0.549246, 8.537897], [6.982121, 3.436357, 8.537448], [6.367742, 7.545122, 8.531999], [8.724626, 5.792474, 8.619839], [5.279763, 1.16209, 8.541166], [6.747733, 5.452664, 6.550818], [3.289581, 0.921607, 6.542445], [5.490591, -0.933963, 6.566213], [10.696614, 6.133196, 6.575106], [7.261063, 1.461323, 6.280519]]}, "relaxed_by_dft_angstrom": {"symbols": ["Ag", "Ag", "Ag", "Ag", "Ag", "Ag", "Ag", "Ag", "Ag", "Ag", "Ag", "Ag", "Ag", "Ag", "Ag", "Ag", "Ag", "Ag", "Ag", "Ag", "Ag", "Ag", "Ag", "Ag", "Ag", "Ag", "Ag", "Ag", "Ag", "Ag", "Ag", "Ag", "Ag", "Ag", "Ag", "Ag", "Ag", "Ag", "Ag", "Ag", "Ag", "Ag", "Ag", "Ag", "Ag", "Ag", "Ag", "Ag", "Ag", "Ag", "Ag", "Ag", "Ag", "Ag", "Ag", "Ag", "Ag", "Ag", "Ag", "Ag", "Ag", "Ag", "Ag", "Ag", "Ag", "Ag", "Ag", "Ag", "Ag", "Ag", "Ag", "Ag", "Ag", "Ag", "Ag", "Ag", "Ag", "Ag", "Ag", "Ag", "Ag", "Zr", "Ag", "Ag", "Ag", "Ag", "Ag", "Ag", "Ag", "Ag", "Ag", "Ag", "Ag", "Ag", "Ag", "Ag", "Ag", "Ag", "Ag", "Ag"], "cell": [[8.707596, -2.902532, 0.0], [2.902532, 8.707596, 0.0], [2.322026, 1.161013, 21.199068]], "positions": [[11.014057, 4.099139, 16.894656], [5.15523, 4.198175, 17.152077], [5.254617, 7.032909, 17.183117], [2.20037, 1.196254, 17.160204], [10.984191, 1.142479, 17.176071], [12.415759, 5.542417, 19.151639], [6.631698, 5.561389, 19.223952], [9.556684, 2.697895, 19.167708], [3.756676, 2.638007, 19.148758], [3.699684, 5.58325, 19.154892], [-0.039384, 0.045368, 0.020838], [8.676798, 0.045179, 0.016691], [8.679757, 2.955643, 0.037501], [5.1748, 4.108164, 21.203828], [2.851121, 5.855277, 0.015273], [1.428648, 1.528054, 2.078783], [10.15558, 1.476295, 2.089843], [10.09794, 4.420386, 2.092587], [4.298477, 4.37286, 2.074361], [7.218485, 1.491061, 2.008407], [2.884865, 2.933907, 4.343316], [2.860056, 5.923501, 4.074035], [11.65329, 5.861543, 4.062586], [8.599315, 0.034837, 4.0716], [8.678926, 2.870185, 4.062634], [4.338828, 7.289292, 14.664932], [9.596465, -0.259297, 14.957397], [9.074821, 3.688532, 14.708387], [11.430502, 2.069307, 14.682472], [4.910991, 3.11773, 14.679887], [9.335952, 1.717093, 12.686492], [2.897442, 2.895565, 12.678583], [11.076293, 4.039868, 12.617968], [4.735673, 5.194651, 12.681823], [12.783671, 6.43487, 12.687488], [11.352062, 2.017808, 10.606962], [4.958548, 3.183263, 10.602401], [4.383147, 7.253575, 10.615948], [9.595153, -0.295474, 10.592431], [9.019375, 3.73253, 10.596186], [4.651697, 5.256623, 8.521775], [1.192832, 0.535859, 8.51944], [9.27018, 1.720259, 8.514204], [2.920571, 2.894285, 8.600201], [11.085683, 4.04927, 8.547029], [9.649087, -0.37331, 6.527375], [9.078126, 3.824706, 6.549344], [2.564494, 4.873906, 6.541654], [4.894145, 3.254825, 6.552057], [4.358622, 7.265286, 6.270771], [5.200044, 1.211987, 16.909713], [10.959038, 7.104869, 17.164051], [8.169389, 1.233463, 17.179615], [8.018266, 4.111632, 17.165173], [8.080973, 6.948726, 17.186812], [6.615963, 2.644543, 19.148542], [9.536285, -0.244621, 19.227797], [6.654531, 8.497551, 19.168633], [9.569755, 5.544362, 19.154704], [6.60574, -0.216154, 19.159517], [5.765938, 2.952827, 0.022912], [5.779334, 5.846803, 0.018252], [2.87197, 0.055679, 0.030799], [10.985694, 7.011062, 21.216905], [5.753471, 0.053264, 0.016352], [7.241202, 4.428991, 2.088513], [7.250313, 7.282088, 2.08832], [4.28634, 1.518899, 2.08528], [7.19934, -1.430387, 2.080213], [4.319304, 7.293411, 2.005161], [8.692363, 5.837733, 4.348853], [5.749542, 0.117068, 4.077081], [5.847563, 2.951378, 4.058387], [5.7019, 5.831973, 4.073552], [2.863262, -0.031782, 4.054819], [7.223375, 1.493751, 14.672224], [6.696213, 5.528047, 14.95274], [3.255077, 0.812576, 14.695812], [8.51418, 7.894286, 14.7039], [10.760897, 6.033052, 14.694032], [6.387354, 7.530516, 12.682144], [8.699367, 5.784931, 12.68929], [5.222539, 1.125999, 12.614414], [7.6159, -0.571019, 12.690336], [6.979052, 3.464628, 12.677143], [5.533687, -0.868818, 10.596245], [10.776149, 6.09688, 10.604344], [7.28546, 1.437636, 10.617105], [6.67538, 5.500034, 10.584971], [3.201325, 0.857655, 10.600602], [7.570245, -0.55083, 8.531285], [6.984248, 3.43756, 8.530745], [6.367842, 7.541923, 8.525588], [8.725252, 5.793132, 8.618017], [5.279338, 1.163531, 8.535006], [6.746486, 5.45286, 6.544044], [3.293889, 0.920593, 6.53462], [5.488442, -0.932816, 6.55631], [10.698243, 6.133731, 6.565645], [7.258617, 1.46163, 6.272422]]}}, {"cell": "Σ5(100) twist boundary with one Zr", "site": "in place of one Ag, 0.0 Å from site 4, 12 neighbours at 2.90–2.96 Å and the next at 4.06", "energy_from_the_grain_eV": -0.057, "k_mesh": [4, 4, 2], "energy_eV": -756979.6619092331, "stress_GPa": [[0.8322, -0.0274, -0.0259], [-0.0274, 0.9165, 0.0349], [-0.0259, 0.0349, -0.0481]], "total_site_moment_bohr_magnetons": 0.0, "start_made_by": "relaxation in the learned potential PET-OMat", "start_angstrom": {"symbols": ["Ag", "Ag", "Ag", "Ag", "Ag", "Ag", "Ag", "Ag", "Ag", "Ag", "Ag", "Ag", "Ag", "Ag", "Ag", "Ag", "Ag", "Ag", "Ag", "Ag", "Ag", "Ag", "Ag", "Ag", "Ag", "Ag", "Ag", "Ag", "Ag", "Ag", "Ag", "Ag", "Ag", "Ag", "Ag", "Ag", "Ag", "Ag", "Ag", "Ag", "Ag", "Ag", "Ag", "Ag", "Ag", "Ag", "Ag", "Ag", "Ag", "Ag", "Ag", "Ag", "Ag", "Ag", "Ag", "Ag", "Ag", "Ag", "Ag", "Ag", "Ag", "Ag", "Ag", "Ag", "Ag", "Ag", "Ag", "Ag", "Ag", "Ag", "Ag", "Ag", "Ag", "Ag", "Ag", "Ag", "Ag", "Ag", "Ag", "Ag", "Ag", "Ag", "Ag", "Ag", "Ag", "Ag", "Ag", "Ag", "Ag", "Ag", "Ag", "Ag", "Ag", "Zr", "Ag", "Ag", "Ag", "Ag", "Ag", "Ag"], "cell": [[8.707596, -2.902532, 0.0], [2.902532, 8.707596, 0.0], [2.322026, 1.161013, 21.199068]], "positions": [[11.027479, 4.085978, 16.885656], [5.22542, 4.169311, 17.167825], [5.310166, 7.008202, 17.15436], [2.247573, 1.177384, 17.169611], [11.051991, 1.106395, 17.165428], [12.466341, 5.508338, 19.14446], [6.680599, 5.546905, 19.213236], [9.602539, 2.667036, 19.149954], [3.810043, 2.615096, 19.145463], [3.745363, 5.563786, 19.14201], [0.000939, 0.025677, 0.008873], [8.721137, 0.023763, 0.011268], [8.715563, 2.933486, 0.025938], [5.221873, 4.085508, 21.190339], [2.893495, 5.831882, 0.011368], [1.472608, 1.510661, 2.075656], [10.195896, 1.452738, 2.076274], [10.12561, 4.399044, 2.080997], [4.332915, 4.347241, 2.067616], [7.254261, 1.47403, 1.997831], [2.898482, 2.924446, 4.35227], [2.882832, 5.89638, 4.066805], [11.694429, 5.830194, 4.040502], [8.636064, 0.007859, 4.064307], [8.703127, 2.838836, 4.036415], [4.275043, 7.321916, 14.677127], [9.570524, -0.282127, 14.954628], [9.029405, 3.740627, 14.665843], [11.33224, 2.104313, 14.675332], [4.842053, 3.161558, 14.691013], [9.267962, 1.705559, 12.703963], [2.849675, 2.919963, 12.677938], [11.012975, 4.078751, 12.621734], [4.642918, 5.232811, 12.706858], [12.770443, 6.442279, 12.707671], [11.313174, 2.046356, 10.621092], [4.921159, 3.205951, 10.620338], [4.344505, 7.272873, 10.637254], [9.554518, -0.268236, 10.606614], [8.973844, 3.761636, 10.641631], [4.655647, 5.248091, 8.548594], [1.118183, 0.581278, 8.551937], [9.265059, 1.784075, 8.552577], [2.889584, 2.914637, 8.625186], [11.073526, 4.077181, 8.552819], [9.618102, -0.285568, 6.570539], [9.075506, 3.823954, 6.530298], [2.592701, 4.895507, 6.5685], [4.869662, 3.207069, 6.57258], [4.343611, 7.271482, 6.271372], [5.226403, 1.183677, 16.890129], [11.023358, 7.065804, 17.163202], [8.217028, 1.199633, 17.153439], [8.057235, 4.081023, 17.163964], [8.144609, 6.912783, 17.159996], [6.6652, 2.605679, 19.141868], [9.581338, -0.260207, 19.214756], [6.699423, 8.471822, 19.15131], [9.612732, 5.518207, 19.144793], [6.647942, -0.242232, 19.139937], [5.806308, 2.929183, 0.010478], [5.819852, 5.830032, 0.008498], [2.912914, 0.029862, 0.027473], [11.025658, 6.988887, 21.196446], [5.797126, 0.026897, 0.008742], [7.270669, 4.414132, 2.079752], [7.293804, 7.265395, 2.080326], [4.321502, 1.503732, 2.078299], [7.240781, -1.458457, 2.071234], [4.351897, 7.278975, 1.996437], [8.704177, 5.826781, 4.345655], [5.804505, 0.111768, 4.042216], [5.871852, 2.949248, 4.068728], [5.715377, 5.834339, 4.037881], [2.916254, -0.043376, 4.062268], [7.176438, 1.5256, 14.678754], [6.665679, 5.532285, 14.942726], [3.238271, 0.823597, 14.683947], [8.454052, 7.905359, 14.665919], [10.662832, 6.057996, 14.675288], [6.361306, 7.524565, 12.696489], [8.656328, 5.823258, 12.674595], [5.199144, 1.196005, 12.636799], [7.569005, -0.565625, 12.697143], [6.940919, 3.536281, 12.69995], [5.498553, -0.841903, 10.641974], [10.744234, 6.120654, 10.637841], [7.243996, 1.467464, 10.640053], [6.632344, 5.525322, 10.625408], [3.162564, 0.874887, 10.622625], [7.527465, -0.507862, 8.542068], [6.953037, 3.43348, 8.544607], [6.312928, 7.556859, 8.541332], [8.693396, 5.814584, 8.608969], [5.218204, 1.142635, 8.561249], [6.701418, 5.433587, 6.528177], [3.186897, 0.935601, 6.571407], [5.414371, -0.896875, 6.528812], [10.690379, 6.192526, 6.532117], [7.247602, 1.466014, 6.273528]]}, "relaxed_by_dft_angstrom": {"symbols": ["Ag", "Ag", "Ag", "Ag", "Ag", "Ag", "Ag", "Ag", "Ag", "Ag", "Ag", "Ag", "Ag", "Ag", "Ag", "Ag", "Ag", "Ag", "Ag", "Ag", "Ag", "Ag", "Ag", "Ag", "Ag", "Ag", "Ag", "Ag", "Ag", "Ag", "Ag", "Ag", "Ag", "Ag", "Ag", "Ag", "Ag", "Ag", "Ag", "Ag", "Ag", "Ag", "Ag", "Ag", "Ag", "Ag", "Ag", "Ag", "Ag", "Ag", "Ag", "Ag", "Ag", "Ag", "Ag", "Ag", "Ag", "Ag", "Ag", "Ag", "Ag", "Ag", "Ag", "Ag", "Ag", "Ag", "Ag", "Ag", "Ag", "Ag", "Ag", "Ag", "Ag", "Ag", "Ag", "Ag", "Ag", "Ag", "Ag", "Ag", "Ag", "Ag", "Ag", "Ag", "Ag", "Ag", "Ag", "Ag", "Ag", "Ag", "Ag", "Ag", "Ag", "Zr", "Ag", "Ag", "Ag", "Ag", "Ag", "Ag"], "cell": [[8.707596, -2.902532, 0.0], [2.902532, 8.707596, 0.0], [2.322026, 1.161013, 21.199068]], "positions": [[11.029842, 4.086139, 16.882301], [5.217995, 4.16901, 17.168768], [5.305118, 7.010436, 17.15288], [2.248314, 1.174565, 17.173675], [11.04792, 1.109485, 17.165355], [12.465969, 5.509695, 19.1512], [6.678221, 5.544981, 19.212771], [9.600951, 2.666433, 19.148291], [3.803967, 2.615316, 19.144338], [3.744472, 5.564972, 19.142632], [0.000565, 0.024197, 0.007401], [8.720931, 0.025309, 0.008613], [8.715615, 2.931867, 0.024213], [5.21873, 4.086057, 21.191804], [2.896136, 5.832677, 0.006386], [1.472676, 1.507859, 2.06707], [10.19607, 1.454672, 2.070676], [10.129918, 4.395119, 2.078119], [4.336237, 4.347011, 2.057858], [7.25328, 1.475018, 1.993115], [2.901827, 2.92397, 4.349232], [2.884773, 5.888746, 4.064444], [11.697175, 5.828289, 4.036146], [8.642271, 0.004853, 4.058419], [8.704381, 2.838426, 4.034909], [4.278894, 7.323903, 14.679253], [9.568726, -0.284945, 14.968214], [9.029695, 3.745941, 14.67374], [11.333149, 2.103181, 14.681775], [4.843264, 3.165765, 14.697485], [9.270171, 1.70832, 12.711729], [2.850263, 2.919512, 12.686776], [11.013857, 4.082147, 12.62644], [4.643512, 5.235884, 12.712078], [12.767225, 6.445017, 12.714461], [11.317913, 2.047904, 10.62738], [4.922313, 3.205387, 10.626699], [4.34574, 7.274283, 10.637535], [9.552177, -0.264156, 10.614771], [8.973979, 3.761543, 10.644107], [4.664123, 5.239522, 8.548129], [1.109909, 0.590634, 8.555082], [9.272483, 1.790485, 8.555249], [2.888126, 2.914227, 8.629534], [11.08389, 4.071453, 8.553431], [9.615955, -0.278318, 6.562761], [9.080744, 3.813539, 6.523811], [2.599964, 4.895229, 6.564252], [4.869332, 3.197935, 6.5655], [4.344229, 7.270943, 6.261795], [5.227842, 1.185593, 16.890901], [11.023664, 7.059008, 17.1711], [8.212418, 1.198486, 17.15522], [8.057108, 4.077288, 17.164329], [8.145644, 6.912788, 17.16263], [6.660018, 2.608897, 19.142309], [9.579473, -0.260831, 19.220215], [6.70112, 8.46889, 19.148504], [9.611311, 5.515976, 19.148829], [6.649581, -0.242604, 19.142337], [5.804912, 2.926978, 0.006638], [5.821877, 5.827761, 0.005044], [2.909003, 0.029719, 0.017853], [11.025609, 6.987835, 21.202716], [5.795912, 0.029246, 0.005112], [7.271794, 4.409894, 2.077777], [7.290468, 7.266781, 2.072862], [4.321256, 1.500224, 2.070717], [7.242484, -1.45674, 2.063554], [4.35396, 7.278111, 1.990761], [8.706, 5.826091, 4.343435], [5.80658, 0.10864, 4.036887], [5.866825, 2.949393, 4.065699], [5.717549, 5.832209, 4.032467], [2.92241, -0.041222, 4.060654], [7.182123, 1.529041, 14.68433], [6.666298, 5.535449, 14.956223], [3.2381, 0.826258, 14.694083], [8.453569, 7.906291, 14.676664], [10.661223, 6.064936, 14.684285], [6.362951, 7.526945, 12.702553], [8.65719, 5.825322, 12.678158], [5.200506, 1.194123, 12.641422], [7.566903, -0.560698, 12.703814], [6.940659, 3.536744, 12.706283], [5.497842, -0.840801, 10.641944], [10.741711, 6.126055, 10.641914], [7.243068, 1.470395, 10.639346], [6.634356, 5.524317, 10.627593], [3.159731, 0.872792, 10.627948], [7.532085, -0.497263, 8.537415], [6.946227, 3.422621, 8.537633], [6.302853, 7.560486, 8.536799], [8.694061, 5.813525, 8.603671], [5.20803, 1.135393, 8.563728], [6.694883, 5.428434, 6.518164], [3.177921, 0.934697, 6.56561], [5.410583, -0.889064, 6.520998], [10.700016, 6.192564, 6.524247], [7.247377, 1.464583, 6.261526]]}}], "run_times": ["r²SCAN equation of state in the DFT code (1 atoms): 14 s on 16 vCPUs (Intel Xeon).", "vibrations with the learned potential PET-OMat (108 atoms): 63 s on 16 vCPUs (Intel Xeon).", "search for sites, and vibrations, with the learned potential PET-OMat, 4 runs (88 to 108 atoms): 113 to 220 s each on 16 vCPUs (AMD EPYC).", "r²SCAN relaxation, 14 runs (88 to 108 atoms): 102 to 911 s each on 16 vCPUs (AMD EPYC, Intel Xeon).", "search for the boundary's structure with the learned potential PET-OMat, 3 runs (88 to 100 atoms): 48 to 56 s each on 16 vCPUs (Intel Xeon)."]}